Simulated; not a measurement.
{"material": "Cl in Rh at 650 K", "family": "solutes at the grain boundaries of liners, plugs and other chip metals", "design": {"metal": "Rh", "solute": "Cl", "kelvin": 650}, "subject": "A solute's segregation to high-angle grain boundaries of a metal", "method": "The DFT code: r²SCAN with PAW at 420 eV and Gaussian smearing of 0.2 eV, extrapolated to none, with spin where the host is Co, and a starting spin on solutes that may keep one. One solute lies in a crystal of 96 to 128 atoms, or at one of three high-angle boundaries in a periodic bicrystal of 80 to 112. The learned potential PET-OMat (or PET-MAD, for Ti, and for O and F in Co, Mo and W) picks up to four sites at each, and DFT relaxes them. The boundaries' widths, the harmonic vibrations and the thermal expansion come from such a potential. White and Coghlan's isotherm combines the sites. Each energy is corrected, from DFT's stress, for the strain that the cell would release if the grain could swell or the boundary widen. The boundary's stiffness is the potential's.", "check_against_measurements": {"summary": "No usable free energy of one solute was found measured in any of these metals, so the checks are on others. On fourteen pairs in Cu, Ni, Al, Pt and Nb, the change between two solutes was 0.28 eV off, against 0.46 for predicting no change, and on ten in Fe it was 0.55 against 0.35, mostly since P and S were 1.1 and 0.7 eV too strong, with nearly every large change in the right direction. The measured values were about 0.6 of ours, so the error grows with the strength. Four pairs in hcp metals were checked, which is too few for a verdict. Ca and Y in Mg (−0.37 and −0.25 eV) were near the −0.32 and −0.27 that we derived from single boundaries' profiles (Mouhib 2024, whose own value from the peak is about −0.16, and Robson 2016). Co and Cr in Zr were too strong by 1.2 and 0.5 eV, against tracer diffusion's −0.07 and 0 (Corvalán Moya 2007), and the cause is unchecked. In an as-grown Ru film, which needn't be at equilibrium, one impurity that segregates in our calculation wasn't enriched at the boundaries (Wang and co-workers). Nothing checks the deepest site or the added volume, and the clean boundaries' energies, which the reports print, failed a check against hot metals, by threefold in W and Mo.", "properties": {"free energy of segregation to the boundaries": {"bar": "unchecked", "least_change_taken_as_resolved": "0.7 eV"}}, "failed": {"a clean boundary's energy": "an error in a change of 0.60 in the logarithm, against a bar of 0.30 and 0.50 for predicting no change"}}, "limits": "Three ordered boundaries stand for a polycrystal's. The sites fill independently, so solutes neither attract nor repel one another, beyond their own images 5 to 10 Å away. Whether the solute would dissolve or precipitate isn't tested. A site is set aside if the boundary rebuilds around it and stays so without the solute. In the small cell one grain can slide about 1 Å towards a solute. Such sites are kept, and their number is rough. A solute with no preference comes out near −0.05 eV, since the sites that are counted can make several monolayers. The boundaries in Ti, hcp Co and Au include twins or other boundaries of low energy, since some that are more general rebuild in the potential. r²SCAN in the DFT code gives hcp Co a fault of −75 mJ/m², against a measured 27 (Korner 1983), and magnetises Pd, which is held nonmagnetic here. The causes are unchecked. A solute with spin starts from one state in each cell, and no lower one is sought. In test cells of non-magnetic metals, of which only Cu's had a grain boundary, other starts lowered none by more than 0.13 eV, except Co in Au (0.7 eV). At the twist boundaries of Ti and hcp Co, the k-mesh lacks some of the cell's symmetry along its long axis, which the DFT code may warn of. The effect wasn't measured.", "values": [{"property": "volume that one dissolved atom adds", "value": 4.217, "unit": "Å³"}, {"property": "free energy of segregation to the boundaries", "value": -1.44, "unit": "eV"}, {"property": "segregation energy at the deepest site that was calculated", "value": -1.593, "unit": "eV"}], "free_energy_of_segregation_eV_by_kelvin": {"400": -1.482, "500": -1.464, "600": -1.448, "700": -1.433, "800": -1.418, "900": -1.405}, "report": "Rh is fcc here, with a = 3.800 Å and a bulk modulus of 282 GPa.\nIn the grain, Cl (in place of one Rh, 4 neighbours at 2.41 Å and the next at 2.79) changes the volume by +4.22 Å³, or +31% of one Rh atom's. The learned potential PET-OMat relaxed that cell, and r²SCAN relaxed it further.\nThe energy to move one Cl from the grain to each site, without vibrations, so that a negative one attracts it. The learned potential PET-OMat picked and first relaxed these sites, and r²SCAN in the DFT code relaxed them further wherever its forces asked for that. A site's number names a place in that clean boundary, and is the same for every solute in this metal. Its count can take in other sites that are nearly alike.\n  Σ5(210) tilt, clean 1.48 J/m² at 0 K:\n    -1.59 eV, counted as 12.4 sites/nm² (in place of one Rh, 0.7 Å from site 1, with like sites only 2.37 Å apart, 5 neighbours at 2.27–2.63 Å and the next at 2.96)\n    -1.43 eV, counted as 6.2 sites/nm² (in place of one Rh, 0.8 Å from site 2, 4 neighbours at 2.40–2.44 Å and the next at 3.00)\n    -1.34 eV, counted as 6.2 sites/nm² (in place of one Rh, 0.8 Å from site 3, 5 neighbours at 2.42–2.67 Å and the next at 2.94)\n  Σ9(221) tilt, clean 1.19 J/m² at 0 K:\n    -1.17 eV, counted as 9.2 sites/nm² (in place of one Rh, 0.6 Å from site 2, with like sites only 2.69 Å apart, 4 neighbours at 2.33–2.53 Å and the next at 2.80)\n    -0.99 eV, counted as 9.2 sites/nm² (in place of one Rh, 0.6 Å from site 1, with like sites only 2.69 Å apart, 3 neighbours at 2.27–2.33 Å and the next at 2.75)\n    -0.92 eV, counted as 9.2 sites/nm² (in place of one Rh, 0.9 Å from site 3, with like sites only 2.69 Å apart, 5 neighbours at 2.42–2.47 Å and the next at 2.91)\n    -0.69 eV, counted as 9.2 sites/nm² (interstitial, with like sites only 2.69 Å apart, 8 neighbours at 2.23–2.77 Å and the next at 3.40)\n  Σ5(100) twist, clean 1.22 J/m² at 0 K:\n    -1.53 eV, counted as 22.2 sites/nm² (in place of one Rh, 0.6 Å from site 1, with like sites only 2.46 Å apart, 4 neighbours at 2.26–2.50 Å and the next at 2.78)\n    -1.22 eV, counted as 5.5 sites/nm² (in place of one Rh, 0.6 Å from site 2, 4 neighbours at 2.45 Å and the next at 2.90)\nTo the three boundaries together, at 650 K and a quarter of a monolayer, the free energy of segregation is -1.44 eV. It would be -1.53 without the vibrations and thermal expansion, which are the learned potential's, on the structures that it relaxed.", "cells": [{"cell": "clean grain", "k_mesh": [6, 6, 6], "energy_eV": -692849.3279165209, "stress_GPa": [[-0.2297, 0.0, -0.0], [0.0, -0.2297, 0.0], [-0.0, 0.0, -0.2297]], "total_site_moment_bohr_magnetons": 0.0, "start_made_by": "the ideal lattice", "start_angstrom": {"symbols": ["Rh", "Rh", "Rh", "Rh", "Rh", "Rh", "Rh", "Rh", "Rh", "Rh", "Rh", "Rh", "Rh", "Rh", "Rh", "Rh", "Rh", "Rh", "Rh", "Rh", "Rh", "Rh", "Rh", "Rh", "Rh", "Rh", "Rh", "Rh", "Rh", "Rh", "Rh", "Rh", "Rh", "Rh", "Rh", "Rh", "Rh", "Rh", "Rh", "Rh", "Rh", "Rh", "Rh", "Rh", "Rh", "Rh", "Rh", "Rh", "Rh", "Rh", "Rh", "Rh", "Rh", "Rh", "Rh", "Rh", "Rh", "Rh", "Rh", "Rh", "Rh", "Rh", "Rh", "Rh", "Rh", "Rh", "Rh", "Rh", "Rh", "Rh", "Rh", "Rh", "Rh", "Rh", "Rh", "Rh", "Rh", "Rh", "Rh", "Rh", "Rh", "Rh", "Rh", "Rh", "Rh", "Rh", "Rh", "Rh", "Rh", "Rh", "Rh", "Rh", "Rh", "Rh", "Rh", "Rh", "Rh", "Rh", "Rh", "Rh", "Rh", "Rh", "Rh", "Rh", "Rh", "Rh", "Rh", "Rh"], "cell": [[11.3991, 0.0, 0.0], [0.0, 11.3991, 0.0], [0.0, 0.0, 11.3991]], "positions": [[0.0, 0.0, 0.0], [0.0, 1.89985, 1.89985], [1.89985, 0.0, 1.89985], [1.89985, 1.89985, 0.0], [0.0, 0.0, 3.7997], [0.0, 1.89985, 5.69955], [1.89985, 0.0, 5.69955], [1.89985, 1.89985, 3.7997], [0.0, 0.0, 7.5994], [0.0, 1.89985, 9.49925], [1.89985, 0.0, 9.49925], [1.89985, 1.89985, 7.5994], [0.0, 3.7997, 0.0], [0.0, 5.69955, 1.89985], [1.89985, 3.7997, 1.89985], [1.89985, 5.69955, 0.0], [0.0, 3.7997, 3.7997], [0.0, 5.69955, 5.69955], [1.89985, 3.7997, 5.69955], [1.89985, 5.69955, 3.7997], [0.0, 3.7997, 7.5994], [0.0, 5.69955, 9.49925], [1.89985, 3.7997, 9.49925], [1.89985, 5.69955, 7.5994], [0.0, 7.5994, 0.0], [0.0, 9.49925, 1.89985], [1.89985, 7.5994, 1.89985], [1.89985, 9.49925, 0.0], [0.0, 7.5994, 3.7997], [0.0, 9.49925, 5.69955], [1.89985, 7.5994, 5.69955], [1.89985, 9.49925, 3.7997], [0.0, 7.5994, 7.5994], [0.0, 9.49925, 9.49925], [1.89985, 7.5994, 9.49925], [1.89985, 9.49925, 7.5994], [3.7997, 0.0, 0.0], [3.7997, 1.89985, 1.89985], [5.69955, 0.0, 1.89985], [5.69955, 1.89985, 0.0], [3.7997, 0.0, 3.7997], [3.7997, 1.89985, 5.69955], [5.69955, 0.0, 5.69955], [5.69955, 1.89985, 3.7997], [3.7997, 0.0, 7.5994], [3.7997, 1.89985, 9.49925], [5.69955, 0.0, 9.49925], [5.69955, 1.89985, 7.5994], [3.7997, 3.7997, 0.0], [3.7997, 5.69955, 1.89985], [5.69955, 3.7997, 1.89985], [5.69955, 5.69955, 0.0], [3.7997, 3.7997, 3.7997], [3.7997, 5.69955, 5.69955], [5.69955, 3.7997, 5.69955], [5.69955, 5.69955, 3.7997], [3.7997, 3.7997, 7.5994], [3.7997, 5.69955, 9.49925], [5.69955, 3.7997, 9.49925], [5.69955, 5.69955, 7.5994], [3.7997, 7.5994, 0.0], [3.7997, 9.49925, 1.89985], [5.69955, 7.5994, 1.89985], [5.69955, 9.49925, 0.0], [3.7997, 7.5994, 3.7997], [3.7997, 9.49925, 5.69955], [5.69955, 7.5994, 5.69955], [5.69955, 9.49925, 3.7997], [3.7997, 7.5994, 7.5994], [3.7997, 9.49925, 9.49925], [5.69955, 7.5994, 9.49925], [5.69955, 9.49925, 7.5994], [7.5994, 0.0, 0.0], [7.5994, 1.89985, 1.89985], [9.49925, 0.0, 1.89985], [9.49925, 1.89985, 0.0], [7.5994, 0.0, 3.7997], [7.5994, 1.89985, 5.69955], [9.49925, 0.0, 5.69955], [9.49925, 1.89985, 3.7997], [7.5994, 0.0, 7.5994], [7.5994, 1.89985, 9.49925], [9.49925, 0.0, 9.49925], [9.49925, 1.89985, 7.5994], [7.5994, 3.7997, 0.0], [7.5994, 5.69955, 1.89985], [9.49925, 3.7997, 1.89985], [9.49925, 5.69955, 0.0], [7.5994, 3.7997, 3.7997], [7.5994, 5.69955, 5.69955], [9.49925, 3.7997, 5.69955], [9.49925, 5.69955, 3.7997], [7.5994, 3.7997, 7.5994], [7.5994, 5.69955, 9.49925], [9.49925, 3.7997, 9.49925], [9.49925, 5.69955, 7.5994], [7.5994, 7.5994, 0.0], [7.5994, 9.49925, 1.89985], [9.49925, 7.5994, 1.89985], [9.49925, 9.49925, 0.0], [7.5994, 7.5994, 3.7997], [7.5994, 9.49925, 5.69955], [9.49925, 7.5994, 5.69955], [9.49925, 9.49925, 3.7997], [7.5994, 7.5994, 7.5994], [7.5994, 9.49925, 9.49925], [9.49925, 7.5994, 9.49925], [9.49925, 9.49925, 7.5994]]}, "relaxed_by_dft_angstrom": {"symbols": ["Rh", "Rh", "Rh", "Rh", "Rh", "Rh", "Rh", "Rh", "Rh", "Rh", "Rh", "Rh", "Rh", "Rh", "Rh", "Rh", "Rh", "Rh", "Rh", "Rh", "Rh", "Rh", "Rh", "Rh", "Rh", "Rh", "Rh", "Rh", "Rh", "Rh", "Rh", "Rh", "Rh", "Rh", "Rh", "Rh", "Rh", "Rh", "Rh", "Rh", "Rh", "Rh", "Rh", "Rh", "Rh", "Rh", "Rh", "Rh", "Rh", "Rh", "Rh", "Rh", "Rh", "Rh", "Rh", "Rh", "Rh", "Rh", "Rh", "Rh", "Rh", "Rh", "Rh", "Rh", "Rh", "Rh", "Rh", "Rh", "Rh", "Rh", "Rh", "Rh", "Rh", "Rh", "Rh", "Rh", "Rh", "Rh", "Rh", "Rh", "Rh", "Rh", "Rh", "Rh", "Rh", "Rh", "Rh", "Rh", "Rh", "Rh", "Rh", "Rh", "Rh", "Rh", "Rh", "Rh", "Rh", "Rh", "Rh", "Rh", "Rh", "Rh", "Rh", "Rh", "Rh", "Rh", "Rh", "Rh"], "cell": [[11.3991, 0.0, 0.0], [0.0, 11.3991, 0.0], [0.0, 0.0, 11.3991]], "positions": [[-0.0, -0.0, -0.0], [-0.0, 1.89985, 1.89985], [1.89985, -0.0, 1.89985], [1.89985, 1.89985, -0.0], [-0.0, -0.0, 3.7997], [-0.0, 1.89985, 5.69955], [1.89985, -0.0, 5.69955], [1.89985, 1.89985, 3.7997], [-0.0, -0.0, 7.5994], [-0.0, 1.89985, 9.49925], [1.89985, -0.0, 9.49925], [1.89985, 1.89985, 7.5994], [-0.0, 3.7997, -0.0], [-0.0, 5.69955, 1.89985], [1.89985, 3.7997, 1.89985], [1.89985, 5.69955, -0.0], [-0.0, 3.7997, 3.7997], [-0.0, 5.69955, 5.69955], [1.89985, 3.7997, 5.69955], [1.89985, 5.69955, 3.7997], [-0.0, 3.7997, 7.5994], [-0.0, 5.69955, 9.49925], [1.89985, 3.7997, 9.49925], [1.89985, 5.69955, 7.5994], [-0.0, 7.5994, -0.0], [-0.0, 9.49925, 1.89985], [1.89985, 7.5994, 1.89985], [1.89985, 9.49925, -0.0], [-0.0, 7.5994, 3.7997], [-0.0, 9.49925, 5.69955], [1.89985, 7.5994, 5.69955], [1.89985, 9.49925, 3.7997], [-0.0, 7.5994, 7.5994], [-0.0, 9.49925, 9.49925], [1.89985, 7.5994, 9.49925], [1.89985, 9.49925, 7.5994], [3.7997, -0.0, -0.0], [3.7997, 1.89985, 1.89985], [5.69955, -0.0, 1.89985], [5.69955, 1.89985, -0.0], [3.7997, -0.0, 3.7997], [3.7997, 1.89985, 5.69955], [5.69955, -0.0, 5.69955], [5.69955, 1.89985, 3.7997], [3.7997, -0.0, 7.5994], [3.7997, 1.89985, 9.49925], [5.69955, -0.0, 9.49925], [5.69955, 1.89985, 7.5994], [3.7997, 3.7997, -0.0], [3.7997, 5.69955, 1.89985], [5.69955, 3.7997, 1.89985], [5.69955, 5.69955, -0.0], [3.7997, 3.7997, 3.7997], [3.7997, 5.69955, 5.69955], [5.69955, 3.7997, 5.69955], [5.69955, 5.69955, 3.7997], [3.7997, 3.7997, 7.5994], [3.7997, 5.69955, 9.49925], [5.69955, 3.7997, 9.49925], [5.69955, 5.69955, 7.5994], [3.7997, 7.5994, -0.0], [3.7997, 9.49925, 1.89985], [5.69955, 7.5994, 1.89985], [5.69955, 9.49925, -0.0], [3.7997, 7.5994, 3.7997], [3.7997, 9.49925, 5.69955], [5.69955, 7.5994, 5.69955], [5.69955, 9.49925, 3.7997], [3.7997, 7.5994, 7.5994], [3.7997, 9.49925, 9.49925], [5.69955, 7.5994, 9.49925], [5.69955, 9.49925, 7.5994], [7.5994, -0.0, -0.0], [7.5994, 1.89985, 1.89985], [9.49925, -0.0, 1.89985], [9.49925, 1.89985, -0.0], [7.5994, -0.0, 3.7997], [7.5994, 1.89985, 5.69955], [9.49925, -0.0, 5.69955], [9.49925, 1.89985, 3.7997], [7.5994, -0.0, 7.5994], [7.5994, 1.89985, 9.49925], [9.49925, -0.0, 9.49925], [9.49925, 1.89985, 7.5994], [7.5994, 3.7997, -0.0], [7.5994, 5.69955, 1.89985], [9.49925, 3.7997, 1.89985], [9.49925, 5.69955, -0.0], [7.5994, 3.7997, 3.7997], [7.5994, 5.69955, 5.69955], [9.49925, 3.7997, 5.69955], [9.49925, 5.69955, 3.7997], [7.5994, 3.7997, 7.5994], [7.5994, 5.69955, 9.49925], [9.49925, 3.7997, 9.49925], [9.49925, 5.69955, 7.5994], [7.5994, 7.5994, -0.0], [7.5994, 9.49925, 1.89985], [9.49925, 7.5994, 1.89985], [9.49925, 9.49925, -0.0], [7.5994, 7.5994, 3.7997], [7.5994, 9.49925, 5.69955], [9.49925, 7.5994, 5.69955], [9.49925, 9.49925, 3.7997], [7.5994, 7.5994, 7.5994], [7.5994, 9.49925, 9.49925], [9.49925, 7.5994, 9.49925], [9.49925, 9.49925, 7.5994]]}}, {"cell": "grain with one Cl", "site": "in place of one Rh, 4 neighbours at 2.41 Å and the next at 2.79", "energy_from_the_grain_eV": 0.0, "k_mesh": [6, 6, 6], "energy_eV": -687514.9067669482, "stress_GPa": [[-1.0863, -0.0, -0.0], [-0.0, -1.006, -0.0], [-0.0, -0.0, -1.006]], "total_site_moment_bohr_magnetons": 0.0, "start_made_by": "relaxation in the learned potential PET-OMat", "start_angstrom": {"symbols": ["Cl", "Rh", "Rh", "Rh", "Rh", "Rh", "Rh", "Rh", "Rh", "Rh", "Rh", "Rh", "Rh", "Rh", "Rh", "Rh", "Rh", "Rh", "Rh", "Rh", "Rh", "Rh", "Rh", "Rh", "Rh", "Rh", "Rh", "Rh", "Rh", "Rh", "Rh", "Rh", "Rh", "Rh", "Rh", "Rh", "Rh", "Rh", "Rh", "Rh", "Rh", "Rh", "Rh", "Rh", "Rh", "Rh", "Rh", "Rh", "Rh", "Rh", "Rh", "Rh", "Rh", "Rh", "Rh", "Rh", "Rh", "Rh", "Rh", "Rh", "Rh", "Rh", "Rh", "Rh", "Rh", "Rh", "Rh", "Rh", "Rh", "Rh", "Rh", "Rh", "Rh", "Rh", "Rh", "Rh", "Rh", "Rh", "Rh", "Rh", "Rh", "Rh", "Rh", "Rh", "Rh", "Rh", "Rh", "Rh", "Rh", "Rh", "Rh", "Rh", "Rh", "Rh", "Rh", "Rh", "Rh", "Rh", "Rh", "Rh", "Rh", "Rh", "Rh", "Rh", "Rh", "Rh", "Rh", "Rh"], "cell": [[11.3991, 0.0, 0.0], [0.0, 11.3991, 0.0], [0.0, 0.0, 11.3991]], "positions": [[0.532345, 0.002504, 0.005775], [-0.032691, 1.938395, 1.941665], [1.931024, 0.002504, 1.959381], [1.931024, 1.956111, 0.005775], [-0.018062, 0.002504, 3.798299], [-0.005653, 1.90418, 5.705325], [1.892207, 0.002504, 5.705325], [1.898343, 1.905726, 3.811903], [-0.018062, 0.002504, 7.612351], [-0.032691, 1.938395, 9.468984], [1.931024, 0.002504, 9.451268], [1.898343, 1.905726, 7.598746], [-0.018062, 3.795028, 0.005775], [-0.005653, 5.702054, 1.907451], [1.898343, 3.808633, 1.908997], [1.892207, 5.702054, 0.005775], [-0.003429, 3.80889, 3.81216], [0.001583, 5.702054, 5.705325], [1.899042, 3.799955, 5.705325], [1.899042, 5.702054, 3.803226], [-0.003429, 3.80889, 7.598489], [-0.005653, 5.702054, 9.503198], [1.898343, 3.808633, 9.501652], [1.899042, 5.702054, 7.607423], [-0.018062, 7.60908, 0.005775], [-0.032691, 9.465713, 1.941665], [1.898343, 7.595475, 1.908997], [1.931024, 9.447997, 0.005775], [-0.003429, 7.595218, 3.81216], [-0.005653, 9.499927, 5.705325], [1.899042, 7.604152, 5.705325], [1.898343, 9.498381, 3.811903], [-0.003429, 7.595218, 7.598489], [-0.032691, 9.465713, 9.468984], [1.898343, 7.595475, 9.501652], [1.898343, 9.498381, 7.598746], [3.821696, 0.002504, 0.005775], [3.814181, 1.913179, 1.91645], [5.699337, 0.002504, 1.908692], [5.699337, 1.905421, 0.005775], [3.797316, 0.002504, 3.809061], [3.798532, 1.900761, 5.705325], [5.717042, 0.002504, 5.705325], [5.695494, 1.903438, 3.808277], [3.797316, 0.002504, 7.601589], [3.814181, 1.913179, 9.4942], [5.699337, 0.002504, 9.501957], [5.695494, 1.903438, 7.602372], [3.797316, 3.80579, 0.005775], [3.798532, 5.702054, 1.904032], [5.695494, 3.805006, 1.906709], [5.717042, 5.702054, 0.005775], [3.796991, 3.804711, 3.807982], [3.79433, 5.702054, 5.705325], [5.694268, 3.802917, 5.705325], [5.694268, 5.702054, 3.806188], [3.796991, 3.804711, 7.602668], [3.798532, 5.702054, 9.506617], [5.695494, 3.805006, 9.503941], [5.694268, 5.702054, 7.604462], [3.797316, 7.598318, 0.005775], [3.814181, 9.490929, 1.91645], [5.695494, 7.599101, 1.906709], [5.699337, 9.498686, 0.005775], [3.796991, 7.599397, 3.807982], [3.798532, 9.503346, 5.705325], [5.694268, 7.601191, 5.705325], [5.695494, 9.50067, 3.808277], [3.796991, 7.599397, 7.602668], [3.814181, 9.490929, 9.4942], [5.695494, 7.599101, 9.503941], [5.695494, 9.50067, 7.602372], [7.612588, 0.002504, 0.005775], [7.595479, 1.903666, 1.906936], [9.472209, 0.002504, 1.918083], [9.472209, 1.914812, 0.005775], [7.594868, 0.002504, 3.808342], [7.594417, 1.9082, 5.705325], [9.491899, 0.002504, 5.705325], [9.491183, 1.905939, 3.809281], [7.594868, 0.002504, 7.602307], [7.595479, 1.903666, 9.503713], [9.472209, 0.002504, 9.492566], [9.491183, 1.905939, 7.601369], [7.594868, 3.805071, 0.005775], [7.594417, 5.702054, 1.911471], [9.491183, 3.80601, 1.90921], [9.491899, 5.702054, 0.005775], [7.592969, 3.803399, 3.80667], [7.590784, 5.702054, 5.705325], [9.490981, 3.806659, 5.705325], [9.490981, 5.702054, 3.80993], [7.592969, 3.803399, 7.603979], [7.594417, 5.702054, 9.499178], [9.491183, 3.80601, 9.50144], [9.490981, 5.702054, 7.60072], [7.594868, 7.599037, 0.005775], [7.595479, 9.500442, 1.906936], [9.491183, 7.598098, 1.90921], [9.472209, 9.489296, 0.005775], [7.592969, 7.600708, 3.80667], [7.594417, 9.495908, 5.705325], [9.490981, 7.597449, 5.705325], [9.491183, 9.498169, 3.809281], [7.592969, 7.600708, 7.603979], [7.595479, 9.500442, 9.503713], [9.491183, 7.598098, 9.50144], [9.491183, 9.498169, 7.601369]]}, "relaxed_by_dft_angstrom": {"symbols": ["Cl", "Rh", "Rh", "Rh", "Rh", "Rh", "Rh", "Rh", "Rh", "Rh", "Rh", "Rh", "Rh", "Rh", "Rh", "Rh", "Rh", "Rh", "Rh", "Rh", "Rh", "Rh", "Rh", "Rh", "Rh", "Rh", "Rh", "Rh", "Rh", "Rh", "Rh", "Rh", "Rh", "Rh", "Rh", "Rh", "Rh", "Rh", "Rh", "Rh", "Rh", "Rh", "Rh", "Rh", "Rh", "Rh", "Rh", "Rh", "Rh", "Rh", "Rh", "Rh", "Rh", "Rh", "Rh", "Rh", "Rh", "Rh", "Rh", "Rh", "Rh", "Rh", "Rh", "Rh", "Rh", "Rh", "Rh", "Rh", "Rh", "Rh", "Rh", "Rh", "Rh", "Rh", "Rh", "Rh", "Rh", "Rh", "Rh", "Rh", "Rh", "Rh", "Rh", "Rh", "Rh", "Rh", "Rh", "Rh", "Rh", "Rh", "Rh", "Rh", "Rh", "Rh", "Rh", "Rh", "Rh", "Rh", "Rh", "Rh", "Rh", "Rh", "Rh", "Rh", "Rh", "Rh", "Rh", "Rh"], "cell": [[11.3991, 0.0, 0.0], [0.0, 11.3991, 0.0], [0.0, 0.0, 11.3991]], "positions": [[0.515021, 0.002504, 0.005775], [-0.034399, 1.934387, 1.937658], [1.932943, 0.002504, 1.957708], [1.932943, 1.954437, 0.005775], [-0.018888, 0.002504, 3.794456], [-0.006242, 1.903667, 5.705325], [1.891774, 0.002504, 5.705325], [1.899226, 1.907467, 3.812527], [-0.018888, 0.002504, 7.616193], [-0.034399, 1.934387, 9.472992], [1.932943, 0.002504, 9.452942], [1.899226, 1.907467, 7.598123], [-0.018888, 3.791185, 0.005775], [-0.006242, 5.702054, 1.906938], [1.899226, 3.809256, 1.910738], [1.891774, 5.702054, 0.005775], [-0.001823, 3.811385, 3.814656], [-0.000167, 5.702054, 5.705325], [1.898282, 3.799589, 5.705325], [1.898282, 5.702054, 3.80286], [-0.001823, 3.811385, 7.595994], [-0.006242, 5.702054, 9.503712], [1.899226, 3.809256, 9.499912], [1.898282, 5.702054, 7.60779], [-0.018888, 7.612923, 0.005775], [-0.034399, 9.469721, 1.937658], [1.899226, 7.594852, 1.910738], [1.932943, 9.449671, 0.005775], [-0.001823, 7.592723, 3.814656], [-0.006242, 9.500441, 5.705325], [1.898282, 7.604519, 5.705325], [1.899226, 9.496641, 3.812527], [-0.001823, 7.592723, 7.595994], [-0.034399, 9.469721, 9.472992], [1.899226, 7.594852, 9.499912], [1.899226, 9.496641, 7.598123], [3.818599, 0.002504, 0.005775], [3.815298, 1.915458, 1.918729], [5.699565, 0.002504, 1.905996], [5.699565, 1.902725, 0.005775], [3.800673, 0.002504, 3.80807], [3.796487, 1.90113, 5.705325], [5.713717, 0.002504, 5.705325], [5.695574, 1.904046, 3.808243], [3.800673, 0.002504, 7.60258], [3.815298, 1.915458, 9.491921], [5.699565, 0.002504, 9.504653], [5.695574, 1.904046, 7.602407], [3.800673, 3.804799, 0.005775], [3.796487, 5.702054, 1.9044], [5.695574, 3.804972, 1.907317], [5.713717, 5.702054, 0.005775], [3.79746, 3.807371, 3.810642], [3.797845, 5.702054, 5.705325], [5.695515, 3.803902, 5.705325], [5.695515, 5.702054, 3.807173], [3.79746, 3.807371, 7.600008], [3.796487, 5.702054, 9.506249], [5.695574, 3.804972, 9.503333], [5.695515, 5.702054, 7.603477], [3.800673, 7.599309, 0.005775], [3.815298, 9.48865, 1.918729], [5.695574, 7.599136, 1.907317], [5.699565, 9.501382, 0.005775], [3.79746, 7.596737, 3.810642], [3.796487, 9.502978, 5.705325], [5.695515, 7.600206, 5.705325], [5.695574, 9.500062, 3.808243], [3.79746, 7.596737, 7.600008], [3.815298, 9.48865, 9.491921], [5.695574, 7.599136, 9.503333], [5.695574, 9.500062, 7.602407], [7.615034, 0.002504, 0.005775], [7.596808, 1.904047, 1.907318], [9.474877, 0.002504, 1.914631], [9.474877, 1.91136, 0.005775], [7.590755, 0.002504, 3.812836], [7.594777, 1.909501, 5.705325], [9.493992, 0.002504, 5.705325], [9.491154, 1.905428, 3.809228], [7.590755, 0.002504, 7.597814], [7.596808, 1.904047, 9.503331], [9.474877, 0.002504, 9.496019], [9.491154, 1.905428, 7.601422], [7.590755, 3.809565, 0.005775], [7.594777, 5.702054, 1.912772], [9.491154, 3.805957, 1.908699], [9.493992, 5.702054, 0.005775], [7.592699, 3.801998, 3.805269], [7.592259, 5.702054, 5.705325], [9.489641, 3.806242, 5.705325], [9.489641, 5.702054, 3.809513], [7.592699, 3.801998, 7.605381], [7.594777, 5.702054, 9.497877], [9.491154, 3.805957, 9.50195], [9.489641, 5.702054, 7.601137], [7.590755, 7.594543, 0.005775], [7.596808, 9.50006, 1.907318], [9.491154, 7.598151, 1.908699], [9.474877, 9.492748, 0.005775], [7.592699, 7.60211, 3.805269], [7.594777, 9.494606, 5.705325], [9.489641, 7.597866, 5.705325], [9.491154, 9.49868, 3.809228], [7.592699, 7.60211, 7.605381], [7.596808, 9.50006, 9.503331], [9.491154, 7.598151, 9.50195], [9.491154, 9.49868, 7.601422]]}}, {"cell": "clean Σ5(210) tilt boundary", "k_mesh": [4, 4, 2], "energy_eV": -564531.9694971903, "stress_GPa": [[2.7026, -0.0021, 0.0071], [-0.0021, 3.1722, 0.1587], [0.0071, 0.1587, -0.5658]], "total_site_moment_bohr_magnetons": 0.0, "start_made_by": "relaxation in the learned potential PET-OMat", "start_angstrom": {"symbols": ["Rh", "Rh", "Rh", "Rh", "Rh", "Rh", "Rh", "Rh", "Rh", "Rh", "Rh", "Rh", "Rh", "Rh", "Rh", "Rh", "Rh", "Rh", "Rh", "Rh", "Rh", "Rh", "Rh", "Rh", "Rh", "Rh", "Rh", "Rh", "Rh", "Rh", "Rh", "Rh", "Rh", "Rh", "Rh", "Rh", "Rh", "Rh", "Rh", "Rh", "Rh", "Rh", "Rh", "Rh", "Rh", "Rh", "Rh", "Rh", "Rh", "Rh", "Rh", "Rh", "Rh", "Rh", "Rh", "Rh", "Rh", "Rh", "Rh", "Rh", "Rh", "Rh", "Rh", "Rh", "Rh", "Rh", "Rh", "Rh", "Rh", "Rh", "Rh", "Rh", "Rh", "Rh", "Rh", "Rh", "Rh", "Rh", "Rh", "Rh", "Rh", "Rh", "Rh", "Rh", "Rh", "Rh", "Rh", "Rh"], "cell": [[7.5994, 0.0, 0.0], [0.0, 8.496387, -0.0], [1.89985, 0.849639, 19.427952]], "positions": [[7.596911, 0.836506, 15.005157], [1.896369, 2.531126, 16.192965], [7.596736, 4.255372, 16.850908], [7.596202, 1.684321, 17.705224], [1.896916, 3.423591, 18.623136], [9.496201, 0.852896, 19.439225], [1.896686, 1.680757, 0.827361], [3.796801, 3.420027, 1.745274], [3.796267, 0.848975, 2.59959], [1.897233, 2.573221, 3.257532], [1.896242, 8.516035, 4.44534], [1.897138, 2.530826, 13.818688], [3.796963, 4.25387, 13.189652], [7.596602, 1.695828, 12.287103], [1.897002, 3.428411, 11.379844], [1.896753, 0.853775, 10.612865], [7.596351, 2.552174, 9.725249], [1.896849, 4.250572, 8.837632], [1.896601, 1.675936, 8.070653], [3.7964, 3.408519, 7.163394], [7.59604, 0.850477, 6.260846], [1.896464, 2.573521, 5.631809], [1.897361, 5.0847, 15.005157], [3.796219, 6.77932, 16.192965], [1.897186, 8.503566, 16.850908], [1.896652, 5.932514, 17.705224], [3.796766, 7.671784, 18.623136], [3.796651, 5.10109, 19.439225], [3.796536, 5.928951, 0.827361], [5.696651, 7.668221, 1.745274], [5.696117, 5.097169, 2.59959], [3.797083, 6.821415, 3.257532], [3.796092, 4.267841, 4.44534], [3.796988, 6.77902, 13.818688], [5.696813, 8.502064, 13.189652], [1.897052, 5.944022, 12.287103], [3.796852, 7.676605, 11.379844], [3.796603, 5.101969, 10.612865], [1.896801, 6.800368, 9.725249], [3.796699, 8.498766, 8.837632], [3.796451, 5.92413, 8.070653], [5.69625, 7.656713, 7.163394], [1.89649, 5.098671, 6.260846], [3.796314, 6.821715, 5.631809], [3.797211, 0.836506, 15.005157], [5.696069, 2.531126, 16.192965], [3.797036, 4.255372, 16.850908], [3.796502, 1.684321, 17.705224], [5.696616, 3.423591, 18.623136], [5.696501, 0.852896, 19.439225], [5.696386, 1.680757, 0.827361], [7.596501, 3.420027, 1.745274], [7.595967, 0.848975, 2.59959], [5.696933, 2.573221, 3.257532], [5.695942, 8.516035, 4.44534], [5.696838, 2.530826, 13.818688], [7.596663, 4.25387, 13.189652], [3.796902, 1.695828, 12.287103], [5.696702, 3.428411, 11.379844], [5.696453, 0.853775, 10.612865], [3.796651, 2.552174, 9.725249], [5.696549, 4.250572, 8.837632], [5.696301, 1.675936, 8.070653], [7.5961, 3.408519, 7.163394], [3.79634, 0.850477, 6.260846], [5.696164, 2.573521, 5.631809], [5.697061, 5.0847, 15.005157], [7.595919, 6.77932, 16.192965], [5.696886, 8.503566, 16.850908], [5.696352, 5.932514, 17.705224], [7.596466, 7.671784, 18.623136], [7.596351, 5.10109, 19.439225], [7.596236, 5.928951, 0.827361], [1.896951, 7.668221, 1.745274], [1.896417, 5.097169, 2.59959], [7.596783, 6.821415, 3.257532], [7.595792, 4.267841, 4.44534], [7.596688, 6.77902, 13.818688], [1.897113, 8.502064, 13.189652], [5.696752, 5.944022, 12.287103], [7.596552, 7.676605, 11.379844], [7.596303, 5.101969, 10.612865], [5.696501, 6.800368, 9.725249], [7.596399, 8.498766, 8.837632], [7.596151, 5.92413, 8.070653], [1.89655, 7.656713, 7.163394], [5.69619, 5.098671, 6.260846], [7.596014, 6.821715, 5.631809]]}, "relaxed_by_dft_angstrom": {"symbols": ["Rh", "Rh", "Rh", "Rh", "Rh", "Rh", "Rh", "Rh", "Rh", "Rh", "Rh", "Rh", "Rh", "Rh", "Rh", "Rh", "Rh", "Rh", "Rh", "Rh", "Rh", "Rh", "Rh", "Rh", "Rh", "Rh", "Rh", "Rh", "Rh", "Rh", "Rh", "Rh", "Rh", "Rh", "Rh", "Rh", "Rh", "Rh", "Rh", "Rh", "Rh", "Rh", "Rh", "Rh", "Rh", "Rh", "Rh", "Rh", "Rh", "Rh", "Rh", "Rh", "Rh", "Rh", "Rh", "Rh", "Rh", "Rh", "Rh", "Rh", "Rh", "Rh", "Rh", "Rh", "Rh", "Rh", "Rh", "Rh", "Rh", "Rh", "Rh", "Rh", "Rh", "Rh", "Rh", "Rh", "Rh", "Rh", "Rh", "Rh", "Rh", "Rh", "Rh", "Rh", "Rh", "Rh", "Rh", "Rh"], "cell": [[7.5994, 0.0, 0.0], [0.0, 8.496387, 0.0], [1.89985, 0.849639, 19.427952]], "positions": [[7.595962, 0.841296, 15.005958], [1.896758, 2.525566, 16.189626], [7.596158, 4.248913, 16.848943], [7.596286, 1.689015, 17.716174], [1.896842, 3.413995, 18.619415], [9.496201, 0.852897, 19.439225], [1.896761, 1.690352, 0.831082], [3.796716, 3.415333, 1.734323], [3.796845, 0.855435, 2.601555], [1.896845, 2.578782, 3.260871], [1.89719, 8.511245, 4.444539], [1.896626, 2.529513, 13.820144], [3.796508, 4.249525, 13.188499], [7.596105, 1.703137, 12.272318], [1.896562, 3.425291, 11.381947], [1.896592, 0.853884, 10.609467], [7.596351, 2.552174, 9.725249], [1.89701, 4.250464, 8.84103], [1.89704, 1.679057, 8.068551], [3.796898, 3.40121, 7.178179], [7.596494, 0.854823, 6.261998], [1.896976, 2.574835, 5.630353], [1.896412, 5.08949, 15.005958], [3.796608, 6.773759, 16.189626], [1.896608, 8.497106, 16.848943], [1.896736, 5.937208, 17.716174], [3.796692, 7.662189, 18.619415], [3.796651, 5.10109, 19.439225], [3.796611, 5.938546, 0.831082], [5.696566, 7.663527, 1.734323], [5.696695, 5.103628, 2.601555], [3.796695, 6.826975, 3.260871], [3.79704, 4.263051, 4.444539], [3.796476, 6.777706, 13.820144], [5.696358, 8.497718, 13.188499], [1.896555, 5.951331, 12.272318], [3.796412, 7.673484, 11.381947], [3.796442, 5.102077, 10.609467], [1.896801, 6.800367, 9.725249], [3.79686, 8.498657, 8.84103], [3.79689, 5.92725, 8.068551], [5.696748, 7.649404, 7.178179], [1.896944, 5.103017, 6.261998], [3.796826, 6.823028, 5.630353], [3.796262, 0.841296, 15.005958], [5.696458, 2.525566, 16.189626], [3.796458, 4.248913, 16.848943], [3.796586, 1.689015, 17.716174], [5.696542, 3.413995, 18.619415], [5.696501, 0.852897, 19.439225], [5.696461, 1.690352, 0.831082], [7.596416, 3.415333, 1.734323], [7.596545, 0.855435, 2.601555], [5.696545, 2.578782, 3.260871], [5.69689, 8.511245, 4.444539], [5.696326, 2.529513, 13.820144], [7.596208, 4.249525, 13.188499], [3.796405, 1.703137, 12.272318], [5.696262, 3.425291, 11.381947], [5.696292, 0.853884, 10.609467], [3.796651, 2.552174, 9.725249], [5.69671, 4.250464, 8.84103], [5.69674, 1.679057, 8.068551], [7.596598, 3.40121, 7.178179], [3.796794, 0.854823, 6.261998], [5.696676, 2.574835, 5.630353], [5.696112, 5.08949, 15.005958], [7.596308, 6.773759, 16.189626], [5.696308, 8.497106, 16.848943], [5.696436, 5.937208, 17.716174], [7.596392, 7.662189, 18.619415], [7.596351, 5.10109, 19.439225], [7.596311, 5.938546, 0.831082], [1.896866, 7.663527, 1.734323], [1.896995, 5.103628, 2.601555], [7.596395, 6.826975, 3.260871], [7.59674, 4.263051, 4.444539], [7.596176, 6.777706, 13.820144], [1.896658, 8.497718, 13.188499], [5.696255, 5.951331, 12.272318], [7.596112, 7.673484, 11.381947], [7.596142, 5.102077, 10.609467], [5.696501, 6.800367, 9.725249], [7.59656, 8.498657, 8.84103], [7.59659, 5.92725, 8.068551], [1.897048, 7.649404, 7.178179], [5.696644, 5.103017, 6.261998], [7.596526, 6.823028, 5.630353]]}}, {"cell": "Σ5(210) tilt boundary with one Cl", "site": "in place of one Rh, 0.7 Å from site 1, with like sites only 2.37 Å apart, 5 neighbours at 2.27–2.63 Å and the next at 2.96", "energy_from_the_grain_eV": -1.593, "k_mesh": [4, 4, 2], "energy_eV": -559199.1519701444, "stress_GPa": [[2.0702, -0.0004, -0.0007], [-0.0004, 1.992, -0.0252], [-0.0007, -0.0252, -0.6572]], "total_site_moment_bohr_magnetons": 0.0, "start_made_by": "relaxation in the learned potential PET-OMat", "start_angstrom": {"symbols": ["Rh", "Rh", "Rh", "Rh", "Rh", "Rh", "Rh", "Rh", "Rh", "Rh", "Rh", "Rh", "Rh", "Rh", "Rh", "Rh", "Rh", "Rh", "Rh", "Rh", "Rh", "Rh", "Rh", "Rh", "Rh", "Rh", "Rh", "Rh", "Rh", "Rh", "Rh", "Rh", "Rh", "Rh", "Rh", "Rh", "Rh", "Rh", "Rh", "Rh", "Rh", "Rh", "Rh", "Rh", "Rh", "Rh", "Rh", "Rh", "Rh", "Rh", "Rh", "Rh", "Rh", "Rh", "Rh", "Rh", "Rh", "Rh", "Rh", "Rh", "Rh", "Rh", "Rh", "Rh", "Rh", "Rh", "Rh", "Rh", "Rh", "Rh", "Rh", "Rh", "Rh", "Rh", "Rh", "Cl", "Rh", "Rh", "Rh", "Rh", "Rh", "Rh", "Rh", "Rh", "Rh", "Rh", "Rh", "Rh"], "cell": [[7.5994, 0.0, 0.0], [0.0, 8.496387, 0.0], [1.89985, 0.849639, 19.427952]], "positions": [[7.597804, 0.844459, 15.020051], [1.897683, 2.472131, 16.195645], [7.595983, 4.213008, 16.836735], [7.587812, 1.642756, 17.725997], [1.89756, 3.372081, 18.607681], [9.496981, 0.804121, 19.469636], [1.897059, 1.650882, 0.826183], [3.797026, 3.376733, 1.726697], [3.79769, 0.821606, 2.60213], [1.909094, 2.506934, 3.262398], [1.937353, 8.595449, 4.4917], [1.895526, 2.585015, 13.827327], [3.794094, 4.294047, 13.191216], [7.596065, 1.748888, 12.280788], [1.893646, 3.48081, 11.385601], [1.89741, 0.907387, 10.614228], [7.595388, 2.603036, 9.73881], [1.889765, 4.310772, 8.851583], [1.89885, 1.735928, 8.08141], [3.796973, 3.457558, 7.202762], [7.596304, 0.919709, 6.268823], [1.919933, 2.630661, 5.651405], [1.895511, 5.098352, 15.02986], [3.794606, 6.737924, 16.192461], [1.897656, 8.464871, 16.854318], [1.897597, 5.899771, 17.718851], [3.794987, 7.621171, 18.629877], [3.80321, 5.053808, 19.4138], [3.796985, 5.896797, 0.825063], [5.703813, 7.652408, 1.756763], [5.646641, 5.047391, 2.55703], [3.796942, 6.802696, 3.259224], [3.796785, 4.277779, 4.488153], [3.796522, 6.828467, 13.824092], [5.694572, 8.542056, 13.191674], [1.894616, 6.00025, 12.274339], [3.795842, 7.724634, 11.385029], [3.795534, 5.156942, 10.612984], [1.896229, 6.854772, 9.723324], [3.796323, 8.552317, 8.851553], [3.796333, 5.984919, 8.068579], [5.700568, 7.707392, 7.17439], [1.901903, 5.154289, 6.287607], [3.796671, 6.8799, 5.628442], [3.793185, 0.844181, 15.020712], [5.697355, 2.477337, 16.191174], [3.798494, 4.213194, 16.837082], [3.806887, 1.642916, 17.725812], [5.697083, 3.373976, 18.608413], [5.697412, 0.810587, 19.435449], [5.697424, 1.650879, 0.826111], [7.596798, 3.349407, 1.70499], [7.597307, 0.828862, 2.588426], [5.684859, 2.507687, 3.261797], [5.655969, 8.59483, 4.490904], [5.695808, 2.584774, 13.825989], [7.597233, 4.295891, 13.187354], [3.795774, 1.75052, 12.280167], [5.697775, 3.480967, 11.385027], [5.694145, 0.907624, 10.614362], [3.79597, 2.607007, 9.738943], [5.702951, 4.310817, 8.851441], [5.693595, 1.736002, 8.081176], [7.596572, 3.446459, 7.205835], [3.796706, 0.90179, 6.295059], [5.672787, 2.630435, 5.65072], [5.696118, 5.099647, 15.010469], [7.600013, 6.737416, 16.192071], [5.697206, 8.457544, 16.840672], [5.697405, 5.902937, 17.708922], [7.599378, 7.621199, 18.629209], [7.591109, 5.053453, 19.413494], [7.596798, 5.899911, 0.812556], [1.890223, 7.652855, 1.757741], [1.94717, 5.046559, 2.557296], [7.594746, 6.109699, 3.465839], [7.596782, 4.023888, 4.516403], [7.594547, 6.830665, 13.822918], [1.897041, 8.541418, 13.191745], [5.697561, 5.999321, 12.273588], [7.595421, 7.726889, 11.382523], [7.595795, 5.164383, 10.593491], [5.695478, 6.854664, 9.723397], [7.595913, 8.555057, 8.844614], [7.596054, 6.007517, 8.029295], [1.893432, 7.706761, 7.174967], [5.691466, 5.154339, 6.288085], [7.595807, 6.942306, 5.544708]]}, "relaxed_by_dft_angstrom": {"symbols": ["Rh", "Rh", "Rh", "Rh", "Rh", "Rh", "Rh", "Rh", "Rh", "Rh", "Rh", "Rh", "Rh", "Rh", "Rh", "Rh", "Rh", "Rh", "Rh", "Rh", "Rh", "Rh", "Rh", "Rh", "Rh", "Rh", "Rh", "Rh", "Rh", "Rh", "Rh", "Rh", "Rh", "Rh", "Rh", "Rh", "Rh", "Rh", "Rh", "Rh", "Rh", "Rh", "Rh", "Rh", "Rh", "Rh", "Rh", "Rh", "Rh", "Rh", "Rh", "Rh", "Rh", "Rh", "Rh", "Rh", "Rh", "Rh", "Rh", "Rh", "Rh", "Rh", "Rh", "Rh", "Rh", "Rh", "Rh", "Rh", "Rh", "Rh", "Rh", "Rh", "Rh", "Rh", "Rh", "Cl", "Rh", "Rh", "Rh", "Rh", "Rh", "Rh", "Rh", "Rh", "Rh", "Rh", "Rh", "Rh"], "cell": [[7.5994, 0.0, 0.0], [0.0, 8.496387, 0.0], [1.89985, 0.849639, 19.427952]], "positions": [[7.601497, 0.839092, 15.021347], [1.896772, 2.463126, 16.199576], [7.596038, 4.205188, 16.833331], [7.584963, 1.637039, 17.726025], [1.89719, 3.370882, 18.605081], [9.496155, 0.801576, 19.476027], [1.889603, 1.644803, 0.830225], [3.796728, 3.374113, 1.731092], [3.797144, 0.821796, 2.596619], [1.908908, 2.5082, 3.267858], [1.943956, 8.585218, 4.486762], [1.895889, 2.592787, 13.831731], [3.796192, 4.300845, 13.189447], [7.596432, 1.75178, 12.284102], [1.894906, 3.485818, 11.38705], [1.898033, 0.911471, 10.613091], [7.596043, 2.607315, 9.740669], [1.892479, 4.312021, 8.848292], [1.899518, 1.736264, 8.082145], [3.796615, 3.45181, 7.201168], [7.596283, 0.915946, 6.266081], [1.919671, 2.632665, 5.656479], [1.895468, 5.094723, 15.025788], [3.793396, 6.732151, 16.194447], [1.896678, 8.461193, 16.853342], [1.897572, 5.892251, 17.713141], [3.791277, 7.618115, 18.630306], [3.806242, 5.050254, 19.413798], [3.796607, 5.900248, 0.825534], [5.702876, 7.653501, 1.752466], [5.641957, 5.047048, 2.552195], [3.796835, 6.798695, 3.266963], [3.796669, 4.279037, 4.485752], [3.795974, 6.834033, 13.825848], [5.695548, 8.547645, 13.193993], [1.894166, 6.004306, 12.276463], [3.796594, 7.732088, 11.385629], [3.79583, 5.162136, 10.613089], [1.896072, 6.858128, 9.723851], [3.796627, 8.553662, 8.848066], [3.796888, 5.98723, 8.072469], [5.702267, 7.711344, 7.166504], [1.902413, 5.155908, 6.285731], [3.796328, 6.87592, 5.637295], [3.791531, 0.839318, 15.019955], [5.697366, 2.471259, 16.191243], [3.797207, 4.205428, 16.832597], [3.808363, 1.637536, 17.725571], [5.696505, 3.374548, 18.610841], [5.69653, 0.811699, 19.429568], [5.703805, 1.645065, 0.829726], [7.596698, 3.353704, 1.70684], [7.5962, 0.829116, 2.595133], [5.6846, 2.508788, 3.267633], [5.649867, 8.586141, 4.487138], [5.69606, 2.592739, 13.829899], [7.596225, 4.30153, 13.187553], [3.79563, 1.754035, 12.284323], [5.697779, 3.486085, 11.385525], [5.694349, 0.911656, 10.614211], [3.796566, 2.610465, 9.743292], [5.700821, 4.312005, 8.848062], [5.69387, 1.736044, 8.082608], [7.596465, 3.444938, 7.204844], [3.796793, 0.90412, 6.287714], [5.673946, 2.631966, 5.656508], [5.697036, 5.100186, 15.012053], [7.599911, 6.729912, 16.194989], [5.696915, 8.450969, 16.837344], [5.696014, 5.901248, 17.710034], [7.601548, 7.617712, 18.630095], [7.587211, 5.050545, 19.413621], [7.596389, 5.884883, 0.812107], [1.890872, 7.653714, 1.752974], [1.951906, 5.047391, 2.552821], [7.596084, 6.115181, 3.433716], [7.596361, 4.040343, 4.529851], [7.596142, 6.83817, 13.825443], [1.897024, 8.547947, 13.191521], [5.698364, 6.004042, 12.275523], [7.595576, 7.732352, 11.382574], [7.596585, 5.168343, 10.59261], [5.696663, 6.857447, 9.724646], [7.596006, 8.558368, 8.841692], [7.596269, 6.004448, 8.035342], [1.890654, 7.71108, 7.167086], [5.690794, 5.155924, 6.285251], [7.596597, 6.929685, 5.548219]]}}, {"cell": "Σ5(210) tilt boundary with one Cl", "site": "in place of one Rh, 0.8 Å from site 2, 4 neighbours at 2.40–2.44 Å and the next at 3.00", "energy_from_the_grain_eV": -1.429, "k_mesh": [4, 4, 2], "energy_eV": -559198.9594857512, "stress_GPa": [[1.6152, -0.2426, 0.0107], [-0.2426, 1.7236, 0.1555], [0.0107, 0.1555, -2.2403]], "total_site_moment_bohr_magnetons": 0.0, "start_made_by": "relaxation in the learned potential PET-OMat", "start_angstrom": {"symbols": ["Rh", "Rh", "Rh", "Rh", "Rh", "Rh", "Rh", "Rh", "Rh", "Rh", "Rh", "Rh", "Rh", "Rh", "Rh", "Rh", "Rh", "Rh", "Rh", "Rh", "Rh", "Rh", "Cl", "Rh", "Rh", "Rh", "Rh", "Rh", "Rh", "Rh", "Rh", "Rh", "Rh", "Rh", "Rh", "Rh", "Rh", "Rh", "Rh", "Rh", "Rh", "Rh", "Rh", "Rh", "Rh", "Rh", "Rh", "Rh", "Rh", "Rh", "Rh", "Rh", "Rh", "Rh", "Rh", "Rh", "Rh", "Rh", "Rh", "Rh", "Rh", "Rh", "Rh", "Rh", "Rh", "Rh", "Rh", "Rh", "Rh", "Rh", "Rh", "Rh", "Rh", "Rh", "Rh", "Rh", "Rh", "Rh", "Rh", "Rh", "Rh", "Rh", "Rh", "Rh", "Rh", "Rh", "Rh", "Rh"], "cell": [[7.5994, 0.0, 0.0], [0.0, 8.496387, 0.0], [1.89985, 0.849639, 19.427952]], "positions": [[7.601165, 0.861372, 15.011118], [1.849433, 2.46219, 16.237584], [7.557675, 4.263312, 16.956624], [7.567965, 1.68701, 17.755], [1.888249, 3.44128, 18.640617], [9.491831, 0.877474, 19.459286], [1.894492, 1.714843, 0.842116], [3.789698, 3.439362, 1.76027], [3.793153, 0.87992, 2.62437], [1.888441, 2.597767, 3.270458], [1.887422, 8.524729, 4.449881], [1.854149, 2.443885, 13.778828], [3.834295, 4.269615, 13.127262], [7.567908, 1.680867, 12.247844], [1.886739, 3.431801, 11.374179], [1.89051, 0.857573, 10.600761], [7.59021, 2.552118, 9.717836], [1.890758, 4.252146, 8.838712], [1.890634, 1.681578, 8.0633], [3.789003, 3.403564, 7.177136], [7.588486, 0.859781, 6.262391], [1.88853, 2.578719, 5.634432], [2.398449, 4.468372, 15.0159], [3.838722, 6.838698, 16.195205], [1.88739, 8.478503, 16.877052], [1.887819, 5.983862, 17.763686], [3.789623, 7.681728, 18.654649], [3.790259, 5.130076, 19.479111], [3.789061, 5.961017, 0.859741], [5.690127, 7.688588, 1.752804], [5.690004, 5.127737, 2.630248], [3.791697, 6.854682, 3.272945], [3.789614, 4.271344, 4.455887], [3.837409, 6.820341, 13.824387], [5.703632, 8.500994, 13.1724], [1.888917, 5.981111, 12.231679], [3.787554, 7.673262, 11.358911], [3.788227, 5.109676, 10.583343], [1.8904, 6.809794, 9.70192], [3.789109, 8.504507, 8.828736], [3.790231, 5.930417, 8.055922], [5.690427, 7.653919, 7.172712], [1.889333, 5.107975, 6.261571], [3.788346, 6.827038, 5.632039], [3.771199, 0.84638, 15.007777], [5.699043, 2.549593, 16.194102], [3.832002, 4.289221, 16.923606], [3.808471, 1.685175, 17.735099], [5.677852, 3.431391, 18.646456], [5.687619, 0.874451, 19.472594], [5.691549, 1.710123, 0.850146], [7.592148, 3.436517, 1.750046], [7.590333, 0.879447, 2.62209], [5.693797, 2.602977, 3.270453], [5.690209, 8.52482, 4.450122], [5.697162, 2.526681, 13.825894], [7.555884, 4.243938, 13.096283], [3.807648, 1.678153, 12.264242], [5.676126, 3.422446, 11.371286], [5.686689, 0.853102, 10.588], [3.792638, 2.55534, 9.724743], [5.688737, 4.253847, 8.832499], [5.690727, 1.682004, 8.061793], [7.590472, 3.404965, 7.177744], [3.788217, 0.860955, 6.262194], [5.689315, 2.578116, 5.6341], [5.752965, 5.118, 15.011449], [7.57373, 6.790886, 16.190928], [5.701868, 8.518885, 16.877861], [5.699926, 5.971953, 17.756762], [7.590434, 7.673178, 18.645767], [7.589659, 5.126358, 19.480189], [7.591454, 5.966698, 0.86412], [1.890024, 7.69107, 1.7595], [1.891749, 5.127578, 2.634968], [7.589397, 6.854023, 3.269809], [7.58947, 4.271796, 4.455254], [7.575634, 6.767783, 13.824422], [1.885256, 8.457053, 13.174999], [5.69758, 5.964863, 12.243803], [7.589228, 7.665999, 11.367373], [7.588023, 5.105219, 10.584292], [5.687683, 6.803819, 9.709084], [7.588302, 8.503736, 8.834244], [7.588537, 5.929888, 8.059911], [1.8887, 7.651351, 7.177705], [5.689399, 5.108147, 6.261784], [7.58944, 6.824976, 5.630671]]}, "relaxed_by_dft_angstrom": {"symbols": ["Rh", "Rh", "Rh", "Rh", "Rh", "Rh", "Rh", "Rh", "Rh", "Rh", "Rh", "Rh", "Rh", "Rh", "Rh", "Rh", "Rh", "Rh", "Rh", "Rh", "Rh", "Rh", "Cl", "Rh", "Rh", "Rh", "Rh", "Rh", "Rh", "Rh", "Rh", "Rh", "Rh", "Rh", "Rh", "Rh", "Rh", "Rh", "Rh", "Rh", "Rh", "Rh", "Rh", "Rh", "Rh", "Rh", "Rh", "Rh", "Rh", "Rh", "Rh", "Rh", "Rh", "Rh", "Rh", "Rh", "Rh", "Rh", "Rh", "Rh", "Rh", "Rh", "Rh", "Rh", "Rh", "Rh", "Rh", "Rh", "Rh", "Rh", "Rh", "Rh", "Rh", "Rh", "Rh", "Rh", "Rh", "Rh", "Rh", "Rh", "Rh", "Rh", "Rh", "Rh", "Rh", "Rh", "Rh", "Rh"], "cell": [[7.5994, 0.0, 0.0], [0.0, 8.496387, 0.0], [1.89985, 0.849639, 19.427952]], "positions": [[7.596294, 0.843972, 15.009283], [1.846215, 2.462462, 16.228916], [7.556945, 4.265172, 16.957273], [7.573551, 1.687682, 17.75784], [1.887986, 3.44468, 18.634398], [9.493579, 0.878392, 19.45891], [1.892348, 1.713588, 0.84249], [3.788779, 3.442805, 1.760313], [3.79426, 0.880624, 2.623057], [1.890052, 2.598379, 3.271287], [1.887414, 8.524477, 4.447911], [1.848796, 2.439168, 13.785578], [3.842515, 4.276215, 13.126183], [7.572269, 1.681144, 12.245809], [1.886936, 3.435268, 11.38105], [1.89196, 0.857723, 10.602443], [7.5924, 2.551034, 9.717779], [1.890685, 4.249185, 8.835436], [1.8912, 1.678733, 8.063], [3.788832, 3.402965, 7.176296], [7.587938, 0.857331, 6.259389], [1.88866, 2.577215, 5.634327], [2.372284, 4.485766, 15.011339], [3.834042, 6.845103, 16.194167], [1.883816, 8.479431, 16.870214], [1.889644, 5.97327, 17.753242], [3.787356, 7.680867, 18.652125], [3.791358, 5.128833, 19.480443], [3.788299, 5.963492, 0.856471], [5.690102, 7.689068, 1.750255], [5.688726, 5.129641, 2.630464], [3.793106, 6.857136, 3.273424], [3.791372, 4.272075, 4.453461], [3.836057, 6.829348, 13.830612], [5.700455, 8.506326, 13.171536], [1.889416, 5.97005, 12.245147], [3.786628, 7.668971, 11.360149], [3.788619, 5.108427, 10.582291], [1.890879, 6.806282, 9.698249], [3.789467, 8.502714, 8.830343], [3.792217, 5.929421, 8.05344], [5.691502, 7.655089, 7.170595], [1.892144, 5.105989, 6.257986], [3.788867, 6.827573, 5.632332], [3.781768, 0.862994, 15.007367], [5.701308, 2.548728, 16.195102], [3.837702, 4.294045, 16.925932], [3.803538, 1.687371, 17.728852], [5.676825, 3.432628, 18.648431], [5.685431, 0.872538, 19.469905], [5.691751, 1.708967, 0.849865], [7.592901, 3.435471, 1.753002], [7.588801, 0.879437, 2.622013], [5.694218, 2.604031, 3.270662], [5.690319, 8.525512, 4.452227], [5.698849, 2.52757, 13.826837], [7.552307, 4.246629, 13.096845], [3.803951, 1.678977, 12.271127], [5.673754, 3.419204, 11.367702], [5.685153, 0.849882, 10.588802], [3.790882, 2.554191, 9.72533], [5.687917, 4.255026, 8.83117], [5.691822, 1.680609, 8.063366], [7.590766, 3.406107, 7.176343], [3.787186, 0.858863, 6.262963], [5.689888, 2.575251, 5.63472], [5.758492, 5.102829, 15.010093], [7.579225, 6.789689, 16.191955], [5.699952, 8.523799, 16.876791], [5.700599, 5.970618, 17.759094], [7.593787, 7.675812, 18.641394], [7.591026, 5.127355, 19.483757], [7.591351, 5.964284, 0.868731], [1.890685, 7.691676, 1.757014], [1.890653, 5.129809, 2.640429], [7.589039, 6.856502, 3.270915], [7.590647, 4.271322, 4.456409], [7.578282, 6.772707, 13.829937], [1.884039, 8.454986, 13.181522], [5.698613, 5.964923, 12.243601], [7.592971, 7.666499, 11.371052], [7.588555, 5.104161, 10.584267], [5.688445, 6.80299, 9.712013], [7.588974, 8.501981, 8.835397], [7.587418, 5.928448, 8.062486], [1.88846, 7.651319, 7.175885], [5.689466, 5.105006, 6.257625], [7.589704, 6.823614, 5.63083]]}}, {"cell": "Σ5(210) tilt boundary with one Cl", "site": "in place of one Rh, 0.8 Å from site 3, 5 neighbours at 2.42–2.67 Å and the next at 2.94", "energy_from_the_grain_eV": -1.344, "k_mesh": [4, 4, 2], "energy_eV": -559198.8879363801, "stress_GPa": [[1.9786, -0.0049, -0.0007], [-0.0049, 2.4889, 0.0392], [-0.0007, 0.0392, -1.7698]], "total_site_moment_bohr_magnetons": 0.0, "start_made_by": "relaxation in the learned potential PET-OMat", "start_angstrom": {"symbols": ["Rh", "Rh", "Rh", "Rh", "Rh", "Rh", "Rh", "Rh", "Rh", "Rh", "Rh", "Rh", "Rh", "Rh", "Rh", "Rh", "Rh", "Rh", "Rh", "Rh", "Rh", "Rh", "Rh", "Rh", "Rh", "Rh", "Rh", "Rh", "Rh", "Rh", "Rh", "Rh", "Rh", "Rh", "Rh", "Rh", "Rh", "Rh", "Rh", "Rh", "Rh", "Rh", "Rh", "Rh", "Rh", "Rh", "Rh", "Rh", "Rh", "Rh", "Rh", "Rh", "Rh", "Rh", "Rh", "Rh", "Cl", "Rh", "Rh", "Rh", "Rh", "Rh", "Rh", "Rh", "Rh", "Rh", "Rh", "Rh", "Rh", "Rh", "Rh", "Rh", "Rh", "Rh", "Rh", "Rh", "Rh", "Rh", "Rh", "Rh", "Rh", "Rh", "Rh", "Rh", "Rh", "Rh", "Rh", "Rh"], "cell": [[7.5994, 0.0, 0.0], [0.0, 8.496387, 0.0], [1.89985, 0.849639, 19.427952]], "positions": [[7.595536, 0.804701, 14.986721], [1.914605, 2.556716, 16.18917], [7.596732, 4.274632, 16.934491], [7.597056, 1.717574, 17.712794], [1.895508, 3.438677, 18.635679], [9.49693, 0.882173, 19.438412], [1.897509, 1.718375, 0.838291], [3.796672, 3.442514, 1.744797], [3.798948, 0.882119, 2.606164], [1.897214, 2.607445, 3.260738], [1.894963, 8.517306, 4.435625], [1.88116, 2.49175, 13.794649], [3.795769, 4.233038, 13.135449], [7.595895, 1.648115, 12.225849], [1.896015, 3.402822, 11.361037], [1.906928, 0.81975, 10.601611], [7.595545, 2.536883, 9.724493], [1.893231, 4.231269, 8.826199], [1.90302, 1.661907, 8.069351], [3.796562, 3.384629, 7.163208], [7.595543, 0.840675, 6.259655], [1.894162, 2.550692, 5.626466], [1.986388, 5.158149, 15.081743], [3.796906, 6.801472, 16.199807], [1.896865, 8.529625, 16.841736], [1.89787, 5.977441, 17.746523], [3.79757, 7.689963, 18.624902], [3.797877, 5.130561, 19.458627], [3.796136, 5.969853, 0.842948], [5.698491, 7.690813, 1.736454], [5.697755, 5.132087, 2.609707], [3.796851, 6.863047, 3.258612], [3.796718, 4.265181, 4.437137], [3.795806, 6.764662, 13.802849], [5.699562, 8.468391, 13.180284], [1.918988, 5.953807, 12.20588], [3.795949, 7.649945, 11.366378], [3.795895, 5.073016, 10.578163], [1.895714, 6.777492, 9.6979], [3.796061, 8.476043, 8.820575], [3.795964, 5.9041, 8.051018], [5.695451, 7.63494, 7.165691], [1.897459, 5.086459, 6.247839], [3.796182, 6.802424, 5.620422], [3.796124, 0.866637, 15.004787], [5.679247, 2.557051, 16.188946], [3.796829, 4.272639, 16.89425], [3.797603, 1.714557, 17.733307], [5.699273, 3.438557, 18.635625], [5.697616, 0.88226, 19.438697], [5.697207, 1.714411, 0.840028], [7.598516, 3.443012, 1.744124], [7.596629, 0.881329, 2.605947], [5.698138, 2.608345, 3.260112], [5.698307, 8.516532, 4.435249], [5.71155, 2.49128, 13.794614], [7.593721, 4.25876, 13.991535], [3.796346, 1.681388, 12.270497], [5.694127, 3.402641, 11.360681], [5.684839, 0.819517, 10.601716], [3.79598, 2.530084, 9.713032], [5.699227, 4.231272, 8.826271], [5.689114, 1.662022, 8.069192], [7.596066, 3.380839, 7.171639], [3.796374, 0.839672, 6.2519], [5.697759, 2.550847, 5.625769], [5.604153, 5.157453, 15.080888], [7.596857, 6.810066, 16.186639], [5.69767, 8.52978, 16.841261], [5.697026, 5.977279, 17.745881], [7.596882, 7.693098, 18.626976], [7.596997, 5.13369, 19.45919], [7.598322, 5.969392, 0.841855], [1.897119, 7.692463, 1.735587], [1.897952, 5.132073, 2.612431], [7.598156, 6.861799, 3.262138], [7.596166, 4.265768, 4.436749], [7.596004, 6.719379, 13.792121], [1.89277, 8.468968, 13.180026], [5.672366, 5.953516, 12.205684], [7.595441, 7.628354, 11.36278], [7.595539, 5.074725, 10.593748], [5.696139, 6.777442, 9.698137], [7.595929, 8.48065, 8.831267], [7.595793, 5.910913, 8.048312], [1.897499, 7.63507, 7.165166], [5.694735, 5.086446, 6.247874], [7.595345, 6.802246, 5.628328]]}, "relaxed_by_dft_angstrom": {"symbols": ["Rh", "Rh", "Rh", "Rh", "Rh", "Rh", "Rh", "Rh", "Rh", "Rh", "Rh", "Rh", "Rh", "Rh", "Rh", "Rh", "Rh", "Rh", "Rh", "Rh", "Rh", "Rh", "Rh", "Rh", "Rh", "Rh", "Rh", "Rh", "Rh", "Rh", "Rh", "Rh", "Rh", "Rh", "Rh", "Rh", "Rh", "Rh", "Rh", "Rh", "Rh", "Rh", "Rh", "Rh", "Rh", "Rh", "Rh", "Rh", "Rh", "Rh", "Rh", "Rh", "Rh", "Rh", "Rh", "Rh", "Cl", "Rh", "Rh", "Rh", "Rh", "Rh", "Rh", "Rh", "Rh", "Rh", "Rh", "Rh", "Rh", "Rh", "Rh", "Rh", "Rh", "Rh", "Rh", "Rh", "Rh", "Rh", "Rh", "Rh", "Rh", "Rh", "Rh", "Rh", "Rh", "Rh", "Rh", "Rh"], "cell": [[7.5994, 0.0, 0.0], [0.0, 8.496387, 0.0], [1.89985, 0.849639, 19.427952]], "positions": [[7.596489, 0.808204, 14.969331], [1.915169, 2.574194, 16.181699], [7.596075, 4.289966, 16.929629], [7.596431, 1.737229, 17.711694], [1.892619, 3.451548, 18.633488], [9.497308, 0.89536, 19.438629], [1.896768, 1.732059, 0.839447], [3.795083, 3.456953, 1.746346], [3.798417, 0.894066, 2.606636], [1.895805, 2.624205, 3.260529], [1.89589, 8.519176, 4.430717], [1.891313, 2.455157, 13.792668], [3.796345, 4.223398, 13.138204], [7.595786, 1.638056, 12.235139], [1.888445, 3.387343, 11.369297], [1.902618, 0.806502, 10.59775], [7.595942, 2.527189, 9.725357], [1.893855, 4.217609, 8.829584], [1.903835, 1.649246, 8.06979], [3.796733, 3.377014, 7.161754], [7.596199, 0.831119, 6.259784], [1.895336, 2.534965, 5.624149], [2.005799, 5.167703, 15.106842], [3.797104, 6.811825, 16.205225], [1.895706, 8.545403, 16.846248], [1.896549, 5.989373, 17.749618], [3.797367, 7.707058, 18.623663], [3.79738, 5.14364, 19.463024], [3.795919, 5.983524, 0.846827], [5.69829, 7.70557, 1.736056], [5.69615, 5.143303, 2.607169], [3.7968, 6.881584, 3.258898], [3.797511, 4.268301, 4.431932], [3.795969, 6.753485, 13.798984], [5.693842, 8.456111, 13.169721], [1.913481, 5.936817, 12.208878], [3.796289, 7.642976, 11.365693], [3.796224, 5.05668, 10.582253], [1.897832, 6.76434, 9.695205], [3.796405, 8.459491, 8.818979], [3.796621, 5.888591, 8.056601], [5.694153, 7.62571, 7.162281], [1.896724, 5.074024, 6.245478], [3.796842, 6.784163, 5.618572], [3.796026, 0.8353, 15.007194], [5.678704, 2.573814, 16.181917], [3.79719, 4.281923, 16.909827], [3.796765, 1.727191, 17.735851], [5.701284, 3.4509, 18.633746], [5.695786, 0.895473, 19.439639], [5.697013, 1.724923, 0.842246], [7.598198, 3.458675, 1.745], [7.595462, 0.893988, 2.605673], [5.697722, 2.624932, 3.259201], [5.697587, 8.519141, 4.429195], [5.700337, 2.455376, 13.793215], [7.596788, 4.319585, 13.99124], [3.79622, 1.669127, 12.262392], [5.704074, 3.38724, 11.36925], [5.689766, 0.806657, 10.597633], [3.796351, 2.51671, 9.704656], [5.699208, 4.217806, 8.830294], [5.689262, 1.649312, 8.06994], [7.596194, 3.370353, 7.170415], [3.796826, 0.826903, 6.246115], [5.697927, 2.536956, 5.623979], [5.586664, 5.166811, 15.10567], [7.596754, 6.835797, 16.193289], [5.69804, 8.544956, 16.846801], [5.697103, 5.989422, 17.749287], [7.596127, 7.711498, 18.627763], [7.595934, 5.146336, 19.457861], [7.597381, 5.981644, 0.844005], [1.895595, 7.706884, 1.734598], [1.89764, 5.145507, 2.616042], [7.596904, 6.879087, 3.261651], [7.596238, 4.271084, 4.43116], [7.595628, 6.731983, 13.798767], [1.89858, 8.455778, 13.169981], [5.67909, 5.936691, 12.209129], [7.595862, 7.605462, 11.354183], [7.596041, 5.05841, 10.595139], [5.694761, 6.764187, 9.695363], [7.596277, 8.465358, 8.823654], [7.595915, 5.896778, 8.039852], [1.89875, 7.625156, 7.161628], [5.696321, 5.074812, 6.247587], [7.595705, 6.791302, 5.625204]]}}, {"cell": "clean Σ9(221) tilt boundary", "k_mesh": [4, 4, 2], "energy_eV": -615856.3910071611, "stress_GPa": [[0.2942, -0.0, -0.0], [-0.0, -0.4854, -0.0], [-0.0, -0.0, -0.7075]], "total_site_moment_bohr_magnetons": 0.0, "start_made_by": "relaxation in the learned potential PET-OMat", "start_angstrom": {"symbols": ["Rh", "Rh", "Rh", "Rh", "Rh", "Rh", "Rh", "Rh", "Rh", "Rh", "Rh", "Rh", "Rh", "Rh", "Rh", "Rh", "Rh", "Rh", "Rh", "Rh", "Rh", "Rh", "Rh", "Rh", "Rh", "Rh", "Rh", "Rh", "Rh", "Rh", "Rh", "Rh", "Rh", "Rh", "Rh", "Rh", "Rh", "Rh", "Rh", "Rh", "Rh", "Rh", "Rh", "Rh", "Rh", "Rh", "Rh", "Rh", "Rh", "Rh", "Rh", "Rh", "Rh", "Rh", "Rh", "Rh", "Rh", "Rh", "Rh", "Rh", "Rh", "Rh", "Rh", "Rh", "Rh", "Rh", "Rh", "Rh", "Rh", "Rh", "Rh", "Rh", "Rh", "Rh", "Rh", "Rh", "Rh", "Rh", "Rh", "Rh", "Rh", "Rh", "Rh", "Rh", "Rh", "Rh", "Rh", "Rh", "Rh", "Rh", "Rh", "Rh", "Rh", "Rh", "Rh", "Rh"], "cell": [[8.060381, -0.0, -0.0], [-0.0, 8.060381, -0.0], [0.0, 0.0, 20.782022]], "positions": [[3.3586, 7.579174, 16.051456], [4.701997, 1.852554, 16.621307], [3.3586, 4.03587, 17.299337], [4.701997, 6.291034, 17.965432], [3.3586, 0.482644, 18.555604], [4.701997, 2.700612, 19.188815], [3.3586, 4.92499, 19.835748], [4.701997, 7.198304, 20.455529], [0.671807, 1.362302, 0.320441], [2.015203, 3.58027, 0.953652], [0.671807, 5.832261, 1.543824], [2.015203, 0.027043, 2.209919], [0.671807, 2.21036, 2.887949], [2.015203, 4.54412, 3.4578], [0.671807, 6.694467, 4.010562], [2.015203, 2.664277, 5.107683], [2.015203, 5.428828, 15.498694], [3.3586, 1.398637, 14.401573], [2.015203, 3.548984, 13.848811], [3.3586, 5.882744, 13.27896], [2.015203, 8.066061, 12.600929], [3.3586, 2.260843, 11.934835], [2.015203, 4.512834, 11.344663], [3.3586, 6.730802, 10.711452], [2.015203, 0.8948, 10.064519], [3.3586, 3.168114, 9.444737], [2.015203, 5.392493, 8.797804], [3.3586, 7.61046, 8.164593], [2.015203, 1.80207, 7.574421], [3.3586, 4.057234, 6.908327], [2.015203, 6.240551, 6.230296], [3.3586, 0.51393, 5.660445], [6.045394, 7.579174, 16.051456], [7.388791, 1.852554, 16.621307], [6.045394, 4.03587, 17.299337], [7.388791, 6.291034, 17.965432], [6.045394, 0.482644, 18.555604], [7.388791, 2.700612, 19.188815], [6.045394, 4.92499, 19.835748], [7.388791, 7.198304, 20.455529], [3.3586, 1.362302, 0.320441], [4.701997, 3.58027, 0.953652], [3.3586, 5.832261, 1.543824], [4.701997, 0.027043, 2.209919], [3.3586, 2.21036, 2.887949], [4.701997, 4.54412, 3.4578], [3.3586, 6.694467, 4.010562], [4.701997, 2.664277, 5.107683], [4.701997, 5.428828, 15.498694], [6.045394, 1.398637, 14.401573], [4.701997, 3.548984, 13.848811], [6.045394, 5.882744, 13.27896], [4.701997, 8.066061, 12.600929], [6.045394, 2.260843, 11.934835], [4.701997, 4.512834, 11.344663], [6.045394, 6.730802, 10.711452], [4.701997, 0.8948, 10.064519], [6.045394, 3.168114, 9.444737], [4.701997, 5.392493, 8.797804], [6.045394, 7.61046, 8.164593], [4.701997, 1.80207, 7.574421], [6.045394, 4.057234, 6.908327], [4.701997, 6.240551, 6.230296], [6.045394, 0.51393, 5.660445], [0.671807, 7.579174, 16.051456], [2.015203, 1.852554, 16.621307], [0.671807, 4.03587, 17.299337], [2.015203, 6.291034, 17.965432], [0.671807, 0.482644, 18.555604], [2.015203, 2.700612, 19.188815], [0.671807, 4.92499, 19.835748], [2.015203, 7.198304, 20.455529], [6.045394, 1.362302, 0.320441], [7.388791, 3.58027, 0.953652], [6.045394, 5.832261, 1.543824], [7.388791, 0.027043, 2.209919], [6.045394, 2.21036, 2.887949], [7.388791, 4.54412, 3.4578], [6.045394, 6.694467, 4.010562], [7.388791, 2.664277, 5.107683], [7.388791, 5.428828, 15.498694], [0.671807, 1.398637, 14.401573], [7.388791, 3.548984, 13.848811], [0.671807, 5.882744, 13.27896], [7.388791, 8.066061, 12.600929], [0.671807, 2.260843, 11.934835], [7.388791, 4.512834, 11.344663], [0.671807, 6.730802, 10.711452], [7.388791, 0.8948, 10.064519], [0.671807, 3.168114, 9.444737], [7.388791, 5.392493, 8.797804], [0.671807, 7.61046, 8.164593], [7.388791, 1.80207, 7.574421], [0.671807, 4.057234, 6.908327], [7.388791, 6.240551, 6.230296], [0.671807, 0.51393, 5.660445]]}, "relaxed_by_dft_angstrom": {"symbols": ["Rh", "Rh", "Rh", "Rh", "Rh", "Rh", "Rh", "Rh", "Rh", "Rh", "Rh", "Rh", "Rh", "Rh", "Rh", "Rh", "Rh", "Rh", "Rh", "Rh", "Rh", "Rh", "Rh", "Rh", "Rh", "Rh", "Rh", "Rh", "Rh", "Rh", "Rh", "Rh", "Rh", "Rh", "Rh", "Rh", "Rh", "Rh", "Rh", "Rh", "Rh", "Rh", "Rh", "Rh", "Rh", "Rh", "Rh", "Rh", "Rh", "Rh", "Rh", "Rh", "Rh", "Rh", "Rh", "Rh", "Rh", "Rh", "Rh", "Rh", "Rh", "Rh", "Rh", "Rh", "Rh", "Rh", "Rh", "Rh", "Rh", "Rh", "Rh", "Rh", "Rh", "Rh", "Rh", "Rh", "Rh", "Rh", "Rh", "Rh", "Rh", "Rh", "Rh", "Rh", "Rh", "Rh", "Rh", "Rh", "Rh", "Rh", "Rh", "Rh", "Rh", "Rh", "Rh", "Rh"], "cell": [[8.060381, 0.0, 0.0], [0.0, 8.060381, 0.0], [0.0, 0.0, 20.782022]], "positions": [[3.3586, 7.581341, 16.048625], [4.701997, 1.863163, 16.630248], [3.3586, 4.046292, 17.308897], [4.701997, 6.29341, 17.966564], [3.3586, 0.483321, 18.555436], [4.701997, 2.701338, 19.191984], [3.3586, 4.923671, 19.841101], [4.701997, 7.199623, 20.450177], [0.671807, 1.361575, 0.317271], [2.015203, 3.579593, 0.95382], [0.671807, 5.829884, 1.542692], [2.015203, 0.016621, 2.200359], [0.671807, 2.199751, 2.879008], [2.015203, 4.541954, 3.460631], [0.671807, 6.699629, 4.013869], [2.015203, 2.669439, 5.104376], [2.015203, 5.423666, 15.495387], [3.3586, 1.393475, 14.40488], [2.015203, 3.551151, 13.851642], [3.3586, 5.893353, 13.270019], [2.015203, 8.076483, 12.59137], [3.3586, 2.26322, 11.933703], [2.015203, 4.513511, 11.344831], [3.3586, 6.731529, 10.708282], [2.015203, 0.893481, 10.059166], [3.3586, 3.169433, 9.45009], [2.015203, 5.391766, 8.800973], [3.3586, 7.609784, 8.164425], [2.015203, 1.799694, 7.575553], [3.3586, 4.046812, 6.917886], [2.015203, 6.229941, 6.239237], [3.3586, 0.511763, 5.657614], [6.045394, 7.581341, 16.048625], [7.388791, 1.863163, 16.630248], [6.045394, 4.046292, 17.308897], [7.388791, 6.29341, 17.966564], [6.045394, 0.483321, 18.555436], [7.388791, 2.701338, 19.191984], [6.045394, 4.923671, 19.841101], [7.388791, 7.199623, 20.450177], [3.3586, 1.361575, 0.317271], [4.701997, 3.579593, 0.95382], [3.3586, 5.829884, 1.542692], [4.701997, 0.016621, 2.200359], [3.3586, 2.199751, 2.879008], [4.701997, 4.541954, 3.460631], [3.3586, 6.699629, 4.013869], [4.701997, 2.669439, 5.104376], [4.701997, 5.423666, 15.495387], [6.045394, 1.393475, 14.40488], [4.701997, 3.551151, 13.851642], [6.045394, 5.893353, 13.270019], [4.701997, 8.076483, 12.59137], [6.045394, 2.26322, 11.933703], [4.701997, 4.513511, 11.344831], [6.045394, 6.731529, 10.708282], [4.701997, 0.893481, 10.059166], [6.045394, 3.169433, 9.45009], [4.701997, 5.391766, 8.800973], [6.045394, 7.609784, 8.164425], [4.701997, 1.799694, 7.575553], [6.045394, 4.046812, 6.917886], [4.701997, 6.229941, 6.239237], [6.045394, 0.511763, 5.657614], [0.671807, 7.581341, 16.048625], [2.015203, 1.863163, 16.630248], [0.671807, 4.046292, 17.308897], [2.015203, 6.29341, 17.966564], [0.671807, 0.483321, 18.555436], [2.015203, 2.701338, 19.191984], [0.671807, 4.923671, 19.841101], [2.015203, 7.199623, 20.450177], [6.045394, 1.361575, 0.317271], [7.388791, 3.579593, 0.95382], [6.045394, 5.829884, 1.542692], [7.388791, 0.016621, 2.200359], [6.045394, 2.199751, 2.879008], [7.388791, 4.541954, 3.460631], [6.045394, 6.699629, 4.013869], [7.388791, 2.669439, 5.104376], [7.388791, 5.423666, 15.495387], [0.671807, 1.393475, 14.40488], [7.388791, 3.551151, 13.851642], [0.671807, 5.893353, 13.270019], [7.388791, 8.076483, 12.59137], [0.671807, 2.26322, 11.933703], [7.388791, 4.513511, 11.344831], [0.671807, 6.731529, 10.708282], [7.388791, 0.893481, 10.059166], [0.671807, 3.169433, 9.45009], [7.388791, 5.391766, 8.800973], [0.671807, 7.609784, 8.164425], [7.388791, 1.799694, 7.575553], [0.671807, 4.046812, 6.917886], [7.388791, 6.229941, 6.239237], [0.671807, 0.511763, 5.657614]]}}, {"cell": "Σ9(221) tilt boundary with one Cl", "site": "in place of one Rh, 0.6 Å from site 2, with like sites only 2.69 Å apart, 4 neighbours at 2.33–2.53 Å and the next at 2.80", "energy_from_the_grain_eV": -1.175, "k_mesh": [4, 4, 2], "energy_eV": -610523.1470983123, "stress_GPa": [[-0.0066, 0.061, 0.0683], [0.061, -1.2034, -0.1506], [0.0683, -0.1506, -1.571]], "total_site_moment_bohr_magnetons": 0.0, "start_made_by": "relaxation in the learned potential PET-OMat", "start_angstrom": {"symbols": ["Rh", "Rh", "Rh", "Rh", "Rh", "Rh", "Rh", "Rh", "Rh", "Rh", "Rh", "Rh", "Rh", "Rh", "Rh", "Rh", "Rh", "Rh", "Rh", "Rh", "Rh", "Rh", "Rh", "Rh", "Rh", "Rh", "Rh", "Rh", "Rh", "Rh", "Rh", "Rh", "Rh", "Rh", "Rh", "Rh", "Rh", "Rh", "Rh", "Rh", "Rh", "Rh", "Rh", "Rh", "Rh", "Rh", "Rh", "Rh", "Rh", "Rh", "Rh", "Rh", "Rh", "Rh", "Rh", "Rh", "Rh", "Rh", "Rh", "Rh", "Rh", "Rh", "Rh", "Rh", "Cl", "Rh", "Rh", "Rh", "Rh", "Rh", "Rh", "Rh", "Rh", "Rh", "Rh", "Rh", "Rh", "Rh", "Rh", "Rh", "Rh", "Rh", "Rh", "Rh", "Rh", "Rh", "Rh", "Rh", "Rh", "Rh", "Rh", "Rh", "Rh", "Rh", "Rh", "Rh"], "cell": [[8.060381, 0.0, 0.0], [0.0, 8.060381, 0.0], [0.0, 0.0, 20.782022]], "positions": [[3.369557, 7.623293, 16.099025], [4.700891, 1.906404, 16.635857], [3.366622, 4.084081, 17.332508], [4.690731, 6.298119, 17.996526], [3.340349, 0.520793, 18.571783], [4.701637, 2.731843, 19.206169], [3.35256, 4.952324, 19.873909], [4.696415, 7.231319, 20.465232], [0.668416, 1.399567, 0.333759], [2.011157, 3.612891, 0.977729], [0.668071, 5.858636, 1.562621], [2.012952, 0.04527, 2.215329], [0.669659, 2.230417, 2.869774], [2.011737, 4.564604, 3.493587], [0.668322, 6.723665, 4.021454], [2.012354, 2.653031, 5.105008], [2.0546, 5.369726, 15.506267], [3.364537, 1.377109, 14.405922], [2.0172, 3.511597, 13.852932], [3.36805, 5.851872, 13.247156], [2.027346, 8.056543, 12.564402], [3.361833, 2.244221, 11.936666], [2.021972, 4.482972, 11.333736], [3.359005, 6.711029, 10.703858], [2.013557, 0.878008, 10.05959], [3.361489, 3.14914, 9.448729], [2.016109, 5.37171, 8.796866], [3.359451, 7.591485, 8.167832], [2.016048, 1.785072, 7.581918], [3.358268, 4.029078, 6.919258], [2.014459, 6.209455, 6.235727], [3.358112, 0.503742, 5.676729], [5.985109, 7.629048, 16.123183], [7.362756, 1.939168, 16.633048], [6.050911, 4.090364, 17.315125], [7.372733, 6.327597, 18.013065], [6.050099, 0.52211, 18.570085], [7.384268, 2.736891, 19.207123], [6.041327, 4.953454, 19.869697], [7.387738, 7.238021, 20.466503], [3.354047, 1.394779, 0.328939], [4.698758, 3.620591, 0.954098], [3.354902, 5.859776, 1.565229], [4.698484, 0.046374, 2.213], [3.359623, 2.230519, 2.880022], [4.698782, 4.560794, 3.484667], [3.356496, 6.723326, 4.021632], [4.700252, 2.654442, 5.10643], [4.714276, 5.454675, 15.498052], [6.042092, 1.363755, 14.415407], [4.705817, 3.54395, 13.871311], [6.04874, 5.861632, 13.259277], [4.702568, 8.051221, 12.600394], [6.048923, 2.243764, 11.946261], [4.704402, 4.486412, 11.340596], [6.046285, 6.711142, 10.707352], [4.703747, 0.876559, 10.065699], [6.044849, 3.150474, 9.454256], [4.702191, 5.372916, 8.800342], [6.044788, 7.590435, 8.167346], [4.703338, 1.781899, 7.580064], [6.044128, 4.028402, 6.92083], [4.701314, 6.210994, 6.237869], [6.045761, 0.503929, 5.675846], [0.898679, 7.416723, 15.543504], [2.033701, 1.960467, 16.637265], [0.660358, 4.10462, 17.34442], [2.007446, 6.309375, 18.031784], [0.665269, 0.527072, 18.557732], [2.010853, 2.740165, 19.208002], [0.663028, 4.954917, 19.868154], [2.007024, 7.23638, 20.468509], [6.043701, 1.393387, 0.333342], [7.383002, 3.613173, 0.975944], [6.043376, 5.860544, 1.562665], [7.384375, 0.045571, 2.216973], [6.040579, 2.228685, 2.88386], [7.385071, 4.563693, 3.492202], [6.041494, 6.722681, 4.021119], [7.389041, 2.653487, 5.105905], [7.3998, 5.493431, 15.510666], [0.664614, 1.358786, 14.448003], [7.388833, 3.529206, 13.899919], [0.673002, 5.807496, 13.19428], [7.382979, 8.053072, 12.577653], [0.666452, 2.246811, 11.945559], [7.384337, 4.483583, 11.344156], [0.671908, 6.710361, 10.695672], [7.388721, 0.876102, 10.061285], [0.670913, 3.147594, 9.456742], [7.387337, 5.37165, 8.798762], [0.671385, 7.590696, 8.165842], [7.389185, 1.784504, 7.582502], [0.670708, 4.027566, 6.923416], [7.387685, 6.209243, 6.236928], [0.671478, 0.50358, 5.675734]]}, "relaxed_by_dft_angstrom": {"symbols": ["Rh", "Rh", "Rh", "Rh", "Rh", "Rh", "Rh", "Rh", "Rh", "Rh", "Rh", "Rh", "Rh", "Rh", "Rh", "Rh", "Rh", "Rh", "Rh", "Rh", "Rh", "Rh", "Rh", "Rh", "Rh", "Rh", "Rh", "Rh", "Rh", "Rh", "Rh", "Rh", "Rh", "Rh", "Rh", "Rh", "Rh", "Rh", "Rh", "Rh", "Rh", "Rh", "Rh", "Rh", "Rh", "Rh", "Rh", "Rh", "Rh", "Rh", "Rh", "Rh", "Rh", "Rh", "Rh", "Rh", "Rh", "Rh", "Rh", "Rh", "Rh", "Rh", "Rh", "Rh", "Cl", "Rh", "Rh", "Rh", "Rh", "Rh", "Rh", "Rh", "Rh", "Rh", "Rh", "Rh", "Rh", "Rh", "Rh", "Rh", "Rh", "Rh", "Rh", "Rh", "Rh", "Rh", "Rh", "Rh", "Rh", "Rh", "Rh", "Rh", "Rh", "Rh", "Rh", "Rh"], "cell": [[8.060381, 0.0, 0.0], [0.0, 8.060381, 0.0], [0.0, 0.0, 20.782022]], "positions": [[3.376081, 7.60946, 16.076337], [4.69949, 1.891594, 16.643135], [3.366226, 4.068261, 17.340026], [4.691792, 6.293731, 17.992512], [3.333644, 0.507096, 18.570551], [4.698657, 2.7192, 19.210891], [3.354712, 4.948366, 19.872214], [4.695254, 7.229026, 20.46487], [0.666798, 1.399714, 0.346386], [2.011266, 3.609502, 0.979844], [0.665842, 5.858671, 1.559765], [2.012292, 0.042224, 2.216975], [0.667607, 2.227502, 2.877394], [2.010771, 4.562167, 3.484233], [0.667973, 6.71663, 4.023563], [2.013361, 2.662634, 5.107501], [2.06473, 5.324766, 15.511578], [3.361507, 1.403186, 14.406719], [2.021978, 3.532941, 13.819119], [3.366205, 5.862899, 13.252583], [2.027398, 8.068411, 12.565793], [3.364029, 2.248613, 11.932201], [2.022484, 4.493873, 11.329816], [3.360344, 6.721019, 10.705068], [2.014854, 0.885561, 10.055475], [3.361704, 3.154707, 9.444998], [2.016217, 5.379209, 8.800282], [3.359568, 7.597313, 8.16459], [2.015412, 1.788201, 7.580725], [3.358473, 4.036561, 6.920975], [2.013245, 6.216149, 6.238129], [3.357688, 0.508933, 5.670286], [5.984519, 7.615448, 16.104259], [7.367394, 1.909429, 16.644841], [6.05057, 4.077624, 17.326181], [7.378468, 6.325155, 18.009263], [6.051386, 0.508159, 18.570702], [7.380742, 2.724611, 19.215194], [6.040099, 4.947861, 19.870819], [7.387982, 7.233004, 20.467929], [3.352462, 1.387585, 0.334624], [4.698428, 3.616601, 0.955852], [3.353582, 5.859921, 1.56526], [4.697798, 0.044337, 2.218066], [3.358176, 2.228417, 2.885885], [4.697831, 4.555381, 3.48039], [3.355525, 6.716809, 4.024438], [4.699923, 2.663752, 5.111448], [4.709689, 5.432867, 15.505486], [6.043218, 1.386165, 14.416701], [4.709477, 3.556427, 13.848853], [6.048422, 5.876019, 13.271069], [4.703062, 8.062039, 12.603021], [6.049989, 2.246719, 11.940936], [4.706625, 4.495839, 11.334332], [6.044777, 6.722228, 10.709167], [4.704661, 0.882891, 10.062919], [6.046024, 3.156115, 9.451757], [4.702862, 5.381984, 8.802864], [6.045189, 7.595738, 8.164073], [4.702195, 1.783985, 7.578396], [6.044608, 4.035959, 6.922145], [4.700159, 6.215453, 6.238648], [6.044462, 0.509199, 5.669528], [0.953554, 7.392758, 15.51994], [2.0203, 1.936565, 16.65189], [0.656184, 4.086768, 17.348388], [2.004564, 6.304276, 18.026315], [0.662964, 0.519461, 18.554774], [2.009015, 2.729, 19.217203], [0.661496, 4.9497, 19.866351], [2.003751, 7.230815, 20.469472], [6.041513, 1.386645, 0.338176], [7.382498, 3.609705, 0.978742], [6.040156, 5.861357, 1.563527], [7.3822, 0.042359, 2.220582], [6.038988, 2.225273, 2.890925], [7.384517, 4.560618, 3.483383], [6.041246, 6.715355, 4.024968], [7.387606, 2.663167, 5.109148], [7.381765, 5.459865, 15.527299], [0.664116, 1.382176, 14.444568], [7.38912, 3.546791, 13.875227], [0.672664, 5.829565, 13.209647], [7.38338, 8.061957, 12.585419], [0.665672, 2.248281, 11.940147], [7.384896, 4.497207, 11.344062], [0.672231, 6.72216, 10.702347], [7.388681, 0.882007, 10.057922], [0.67068, 3.153362, 9.455604], [7.388772, 5.37866, 8.803229], [0.671886, 7.596672, 8.167823], [7.387557, 1.787638, 7.581103], [0.671114, 4.035796, 6.923336], [7.387951, 6.215623, 6.240684], [0.670365, 0.509632, 5.667323]]}}, {"cell": "Σ9(221) tilt boundary with one Cl", "site": "in place of one Rh, 0.6 Å from site 1, with like sites only 2.69 Å apart, 3 neighbours at 2.27–2.33 Å and the next at 2.75", "energy_from_the_grain_eV": -0.995, "k_mesh": [4, 4, 2], "energy_eV": -610522.9662000015, "stress_GPa": [[-0.3679, -0.0, -0.0], [-0.0, -1.2014, 0.329], [-0.0, 0.329, -1.6171]], "total_site_moment_bohr_magnetons": 0.0, "start_made_by": "relaxation in the learned potential PET-OMat", "start_angstrom": {"symbols": ["Rh", "Rh", "Rh", "Rh", "Rh", "Rh", "Rh", "Rh", "Rh", "Rh", "Rh", "Rh", "Rh", "Rh", "Rh", "Rh", "Cl", "Rh", "Rh", "Rh", "Rh", "Rh", "Rh", "Rh", "Rh", "Rh", "Rh", "Rh", "Rh", "Rh", "Rh", "Rh", "Rh", "Rh", "Rh", "Rh", "Rh", "Rh", "Rh", "Rh", "Rh", "Rh", "Rh", "Rh", "Rh", "Rh", "Rh", "Rh", "Rh", "Rh", "Rh", "Rh", "Rh", "Rh", "Rh", "Rh", "Rh", "Rh", "Rh", "Rh", "Rh", "Rh", "Rh", "Rh", "Rh", "Rh", "Rh", "Rh", "Rh", "Rh", "Rh", "Rh", "Rh", "Rh", "Rh", "Rh", "Rh", "Rh", "Rh", "Rh", "Rh", "Rh", "Rh", "Rh", "Rh", "Rh", "Rh", "Rh", "Rh", "Rh", "Rh", "Rh", "Rh", "Rh", "Rh", "Rh"], "cell": [[8.060381, 0.0, 0.0], [0.0, 8.060381, 0.0], [0.0, 0.0, 20.782022]], "positions": [[3.35478, 7.56112, 16.023966], [4.702042, 1.808522, 16.655438], [3.406963, 4.001869, 17.356197], [4.699729, 6.284687, 17.953887], [3.364503, 0.449488, 18.576081], [4.701111, 2.681817, 19.211386], [3.361536, 4.906097, 19.858562], [4.704409, 7.176475, 20.462318], [0.667566, 1.3447, 0.335604], [2.016147, 3.56278, 0.966876], [0.671148, 5.813788, 1.553637], [2.016147, -0.005877, 2.196046], [0.673256, 2.179906, 2.896397], [2.016147, 4.537409, 3.461708], [0.672178, 6.690099, 4.024298], [2.016147, 2.69138, 5.112116], [2.016147, 4.780298, 15.668719], [3.35136, 1.450521, 14.421509], [2.016147, 3.624324, 13.749716], [3.36628, 5.962358, 13.271152], [2.016147, 8.125749, 12.60575], [3.357763, 2.296587, 11.918691], [2.016147, 4.577704, 11.325734], [3.359983, 6.782476, 10.703588], [2.016147, 0.934786, 10.055201], [3.358934, 3.208126, 9.442706], [2.016147, 5.431693, 8.794727], [3.359437, 7.647366, 8.165854], [2.016147, 1.830525, 7.571934], [3.359489, 4.079434, 6.915915], [2.016147, 6.265792, 6.247647], [3.359717, 0.53367, 5.645849], [6.046338, 7.589415, 16.021372], [7.390634, 1.808522, 16.655438], [6.046338, 3.983817, 17.309108], [7.392947, 6.284687, 17.953887], [6.046338, 0.453164, 18.573188], [7.391565, 2.681817, 19.211386], [6.046338, 4.911625, 19.844039], [7.388267, 7.176475, 20.462318], [3.364729, 1.3447, 0.335604], [4.705472, 3.56036, 0.964342], [3.361147, 5.813788, 1.553637], [4.703143, -5e-06, 2.213279], [3.359039, 2.179906, 2.896397], [4.702785, 4.535077, 3.456654], [3.360117, 6.690099, 4.024298], [4.702611, 2.693079, 5.112319], [4.747761, 5.422297, 15.493933], [6.046338, 1.454524, 14.412687], [4.706427, 3.60154, 13.804825], [6.046338, 5.952929, 13.268231], [4.703027, 8.130551, 12.595275], [6.046338, 2.302157, 11.917181], [4.702871, 4.564969, 11.334136], [6.046338, 6.781005, 10.707602], [4.705951, 0.933791, 10.053338], [6.046338, 3.211763, 9.445452], [4.703097, 5.431467, 8.799305], [6.046338, 7.646196, 8.159291], [4.703679, 1.830537, 7.572059], [6.046338, 4.079726, 6.917479], [4.702469, 6.265904, 6.250834], [6.046338, 0.534419, 5.642599], [0.677515, 7.56112, 16.023966], [2.016147, 1.756677, 16.694971], [0.625332, 4.001869, 17.356197], [2.016147, 6.313892, 17.996067], [0.667792, 0.449488, 18.576081], [2.016147, 2.667004, 19.229716], [0.670759, 4.906097, 19.858562], [2.016147, 7.177351, 20.466315], [6.046338, 1.336689, 0.336879], [7.387204, 3.56036, 0.964342], [6.046338, 5.812344, 1.551099], [7.389533, -5e-06, 2.213279], [6.046338, 2.179072, 2.897829], [7.389891, 4.535077, 3.456654], [6.046338, 6.685377, 4.025161], [7.390065, 2.693079, 5.112319], [7.344915, 5.422297, 15.493933], [0.680935, 1.450521, 14.421509], [7.386249, 3.60154, 13.804825], [0.666015, 5.962358, 13.271152], [7.389649, 8.130551, 12.595275], [0.674532, 2.296587, 11.918691], [7.389805, 4.564969, 11.334136], [0.672312, 6.782476, 10.703588], [7.386725, 0.933791, 10.053338], [0.673361, 3.208126, 9.442706], [7.389579, 5.431467, 8.799305], [0.672858, 7.647366, 8.165854], [7.388997, 1.830537, 7.572059], [0.672806, 4.079434, 6.915915], [7.390207, 6.265904, 6.250834], [0.672578, 0.53367, 5.645849]]}, "relaxed_by_dft_angstrom": {"symbols": ["Rh", "Rh", "Rh", "Rh", "Rh", "Rh", "Rh", "Rh", "Rh", "Rh", "Rh", "Rh", "Rh", "Rh", "Rh", "Rh", "Cl", "Rh", "Rh", "Rh", "Rh", "Rh", "Rh", "Rh", "Rh", "Rh", "Rh", "Rh", "Rh", "Rh", "Rh", "Rh", "Rh", "Rh", "Rh", "Rh", "Rh", "Rh", "Rh", "Rh", "Rh", "Rh", "Rh", "Rh", "Rh", "Rh", "Rh", "Rh", "Rh", "Rh", "Rh", "Rh", "Rh", "Rh", "Rh", "Rh", "Rh", "Rh", "Rh", "Rh", "Rh", "Rh", "Rh", "Rh", "Rh", "Rh", "Rh", "Rh", "Rh", "Rh", "Rh", "Rh", "Rh", "Rh", "Rh", "Rh", "Rh", "Rh", "Rh", "Rh", "Rh", "Rh", "Rh", "Rh", "Rh", "Rh", "Rh", "Rh", "Rh", "Rh", "Rh", "Rh", "Rh", "Rh", "Rh", "Rh"], "cell": [[8.060381, 0.0, 0.0], [0.0, 8.060381, 0.0], [0.0, 0.0, 20.782022]], "positions": [[3.364749, 7.582902, 16.04957], [4.703321, 1.820822, 16.646662], [3.411401, 4.002213, 17.35859], [4.697083, 6.28505, 17.956788], [3.361484, 0.459665, 18.57678], [4.702775, 2.685934, 19.207276], [3.361644, 4.908722, 19.863036], [4.70399, 7.180416, 20.464357], [0.667852, 1.347082, 0.3327], [2.016147, 3.567488, 0.968145], [0.670813, 5.813707, 1.557641], [2.016147, -0.002493, 2.199553], [0.673763, 2.18154, 2.894235], [2.016147, 4.536909, 3.467], [0.672445, 6.691547, 4.023643], [2.016147, 2.687634, 5.11264], [2.016147, 4.824739, 15.680679], [3.351246, 1.441356, 14.413684], [2.016147, 3.622265, 13.753491], [3.361153, 5.936336, 13.244752], [2.016147, 8.115317, 12.608689], [3.3596, 2.291735, 11.918599], [2.016147, 4.566453, 11.317067], [3.363104, 6.77606, 10.698748], [2.016147, 0.930583, 10.0603], [3.35936, 3.204926, 9.439621], [2.016147, 5.428807, 8.787395], [3.359083, 7.645077, 8.165055], [2.016147, 1.826851, 7.57327], [3.3608, 4.076875, 6.913547], [2.016147, 6.263257, 6.243813], [3.359885, 0.53131, 5.648809], [6.046338, 7.603787, 16.051413], [7.389354, 1.820822, 16.646662], [6.046338, 3.995493, 17.307959], [7.395592, 6.28505, 17.956788], [6.046338, 0.459462, 18.5777], [7.389901, 2.685934, 19.207276], [6.046338, 4.91776, 19.843326], [7.388686, 7.180416, 20.464357], [3.364442, 1.347082, 0.3327], [4.706691, 3.563435, 0.9667], [3.361482, 5.813707, 1.557641], [4.7041, 0.00201, 2.214533], [3.358532, 2.18154, 2.894235], [4.70368, 4.535909, 3.460858], [3.35985, 6.691547, 4.023643], [4.701997, 2.689404, 5.110705], [4.740492, 5.445217, 15.48917], [6.046338, 1.441667, 14.405978], [4.707176, 3.596549, 13.82095], [6.046338, 5.938127, 13.261489], [4.702172, 8.117416, 12.595284], [6.046338, 2.294404, 11.917704], [4.700737, 4.55009, 11.331387], [6.046338, 6.774642, 10.708361], [4.705429, 0.930829, 10.053366], [6.046338, 3.206547, 9.4466], [4.703561, 5.427383, 8.796395], [6.046338, 7.641922, 8.156805], [4.704678, 1.828554, 7.570491], [6.046338, 4.07958, 6.91543], [4.702097, 6.26343, 6.246455], [6.046338, 0.531615, 5.64486], [0.667545, 7.582902, 16.04957], [2.016147, 1.776135, 16.691986], [0.620894, 4.002213, 17.35859], [2.016147, 6.314345, 17.988966], [0.670811, 0.459665, 18.57678], [2.016147, 2.674054, 19.228756], [0.670651, 4.908722, 19.863036], [2.016147, 7.178353, 20.470078], [6.046338, 1.339727, 0.337934], [7.385985, 3.563435, 0.9667], [6.046338, 5.812948, 1.550745], [7.388576, 0.00201, 2.214533], [6.046338, 2.180183, 2.896779], [7.388996, 4.535909, 3.460858], [6.046338, 6.687484, 4.02342], [7.390679, 2.689404, 5.110705], [7.352184, 5.445217, 15.48917], [0.681049, 1.441356, 14.413684], [7.3855, 3.596549, 13.82095], [0.671141, 5.936336, 13.244752], [7.390504, 8.117416, 12.595284], [0.672695, 2.291735, 11.918599], [7.391939, 4.55009, 11.331387], [0.669191, 6.77606, 10.698748], [7.387247, 0.930829, 10.053366], [0.672934, 3.204926, 9.439621], [7.389115, 5.427383, 8.796395], [0.673212, 7.645077, 8.165055], [7.387998, 1.828554, 7.570491], [0.671495, 4.076875, 6.913547], [7.390579, 6.26343, 6.246455], [0.67241, 0.53131, 5.648809]]}}, {"cell": "Σ9(221) tilt boundary with one Cl", "site": "in place of one Rh, 0.9 Å from site 3, with like sites only 2.69 Å apart, 5 neighbours at 2.42–2.47 Å and the next at 2.91", "energy_from_the_grain_eV": -0.917, "k_mesh": [4, 4, 2], "energy_eV": -610522.8863196779, "stress_GPa": [[-0.4505, -0.0, -0.0], [-0.0, -1.34, -0.1569], [-0.0, -0.1569, -1.7102]], "total_site_moment_bohr_magnetons": 0.0, "start_made_by": "relaxation in the learned potential PET-OMat", "start_angstrom": {"symbols": ["Rh", "Cl", "Rh", "Rh", "Rh", "Rh", "Rh", "Rh", "Rh", "Rh", "Rh", "Rh", "Rh", "Rh", "Rh", "Rh", "Rh", "Rh", "Rh", "Rh", "Rh", "Rh", "Rh", "Rh", "Rh", "Rh", "Rh", "Rh", "Rh", "Rh", "Rh", "Rh", "Rh", "Rh", "Rh", "Rh", "Rh", "Rh", "Rh", "Rh", "Rh", "Rh", "Rh", "Rh", "Rh", "Rh", "Rh", "Rh", "Rh", "Rh", "Rh", "Rh", "Rh", "Rh", "Rh", "Rh", "Rh", "Rh", "Rh", "Rh", "Rh", "Rh", "Rh", "Rh", "Rh", "Rh", "Rh", "Rh", "Rh", "Rh", "Rh", "Rh", "Rh", "Rh", "Rh", "Rh", "Rh", "Rh", "Rh", "Rh", "Rh", "Rh", "Rh", "Rh", "Rh", "Rh", "Rh", "Rh", "Rh", "Rh", "Rh", "Rh", "Rh", "Rh", "Rh", "Rh"], "cell": [[8.060381, 0.0, 0.0], [0.0, 8.060381, 0.0], [0.0, 0.0, 20.782022]], "positions": [[3.348872, 7.588508, 16.111761], [4.702941, 2.624843, 16.018731], [3.332871, 4.079668, 17.34702], [4.702941, 6.332463, 18.001989], [3.368584, 0.50239, 18.570454], [4.702941, 2.707077, 19.243157], [3.360664, 4.935124, 19.869206], [4.702941, 7.209829, 20.475478], [0.672751, 1.367798, 0.332819], [2.016917, 3.584747, 0.974453], [0.672751, 5.842315, 1.549961], [2.016531, 0.022567, 2.221124], [0.672751, 2.20583, 2.888046], [2.014421, 4.544738, 3.48128], [0.672751, 6.700091, 4.02396], [2.014482, 2.656348, 5.112267], [2.023785, 5.444581, 15.490916], [3.327455, 1.311861, 14.416707], [2.004599, 3.539477, 13.857549], [3.352961, 5.875807, 13.250559], [2.017304, 8.058505, 12.588145], [3.35449, 2.242092, 11.925852], [2.013909, 4.494733, 11.342525], [3.359612, 6.713497, 10.702617], [2.01604, 0.877869, 10.060087], [3.360462, 3.157171, 9.451526], [2.016202, 5.377522, 8.801658], [3.358845, 7.596357, 8.166586], [2.01603, 1.786334, 7.58048], [3.359455, 4.032211, 6.924107], [2.016044, 6.215, 6.242883], [3.359598, 0.503571, 5.666282], [6.05701, 7.588508, 16.111761], [7.445618, 1.841586, 16.678183], [6.073011, 4.079668, 17.34702], [7.390549, 6.292395, 17.994933], [6.037298, 0.50239, 18.570454], [7.382567, 2.704448, 19.211853], [6.045218, 4.935124, 19.869206], [7.38988, 7.20381, 20.476644], [3.359834, 1.368475, 0.337168], [4.702941, 3.588508, 0.974712], [3.359237, 5.836232, 1.568024], [4.702941, 0.022757, 2.217846], [3.358492, 2.201221, 2.896011], [4.702941, 4.536993, 3.468675], [3.361139, 6.698531, 4.027297], [4.702941, 2.659059, 5.113888], [4.702941, 5.51708, 15.475529], [6.078427, 1.311861, 14.416707], [4.702941, 3.586326, 13.794723], [6.052921, 5.875807, 13.250559], [4.702941, 8.063729, 12.588686], [6.051392, 2.242092, 11.925852], [4.702941, 4.491149, 11.349438], [6.04627, 6.713497, 10.702617], [4.702941, 0.877335, 10.060121], [6.04542, 3.157171, 9.451526], [4.702941, 5.382298, 8.792575], [6.047037, 7.596357, 8.166586], [4.702941, 1.785624, 7.580722], [6.046427, 4.032211, 6.924107], [4.702941, 6.216123, 6.241668], [6.046284, 0.503571, 5.666282], [0.672751, 7.593926, 16.088904], [1.960264, 1.841586, 16.678183], [0.672751, 4.065991, 17.317495], [2.015333, 6.292395, 17.994933], [0.672751, 0.47377, 18.58979], [2.023315, 2.704448, 19.211853], [0.672751, 4.923294, 19.865329], [2.016002, 7.20381, 20.476644], [6.046048, 1.368475, 0.337168], [7.388965, 3.584747, 0.974453], [6.046645, 5.836232, 1.568024], [7.389351, 0.022567, 2.221124], [6.04739, 2.201221, 2.896011], [7.391461, 4.544738, 3.48128], [6.044743, 6.698531, 4.027297], [7.3914, 2.656348, 5.112267], [7.382097, 5.444581, 15.490916], [0.672751, 1.373629, 14.406308], [7.401283, 3.539477, 13.857549], [0.672751, 5.872709, 13.259542], [7.388578, 8.058505, 12.588145], [0.672751, 2.248071, 11.93123], [7.391973, 4.494733, 11.342525], [0.672751, 6.716171, 10.707433], [7.389842, 0.877869, 10.060087], [0.672751, 3.15382, 9.449508], [7.38968, 5.377522, 8.801658], [0.672751, 7.59498, 8.167383], [7.389852, 1.786334, 7.58048], [0.672751, 4.033994, 6.922057], [7.389838, 6.215, 6.242883], [0.672751, 0.500733, 5.669121]]}, "relaxed_by_dft_angstrom": {"symbols": ["Rh", "Cl", "Rh", "Rh", "Rh", "Rh", "Rh", "Rh", "Rh", "Rh", "Rh", "Rh", "Rh", "Rh", "Rh", "Rh", "Rh", "Rh", "Rh", "Rh", "Rh", "Rh", "Rh", "Rh", "Rh", "Rh", "Rh", "Rh", "Rh", "Rh", "Rh", "Rh", "Rh", "Rh", "Rh", "Rh", "Rh", "Rh", "Rh", "Rh", "Rh", "Rh", "Rh", "Rh", "Rh", "Rh", "Rh", "Rh", "Rh", "Rh", "Rh", "Rh", "Rh", "Rh", "Rh", "Rh", "Rh", "Rh", "Rh", "Rh", "Rh", "Rh", "Rh", "Rh", "Rh", "Rh", "Rh", "Rh", "Rh", "Rh", "Rh", "Rh", "Rh", "Rh", "Rh", "Rh", "Rh", "Rh", "Rh", "Rh", "Rh", "Rh", "Rh", "Rh", "Rh", "Rh", "Rh", "Rh", "Rh", "Rh", "Rh", "Rh", "Rh", "Rh", "Rh", "Rh"], "cell": [[8.060381, 0.0, 0.0], [0.0, 8.060381, 0.0], [0.0, 0.0, 20.782022]], "positions": [[3.349359, 7.578921, 16.098695], [4.702941, 2.589211, 16.026817], [3.335674, 4.0849, 17.35217], [4.702941, 6.340191, 18.006642], [3.370944, 0.502638, 18.565421], [4.702941, 2.710407, 19.245874], [3.360356, 4.93769, 19.867908], [4.702941, 7.208613, 20.479261], [0.672751, 1.368805, 0.337448], [2.016165, 3.587133, 0.973585], [0.672751, 5.840758, 1.551623], [2.017618, 0.026814, 2.225123], [0.672751, 2.212353, 2.889015], [2.016485, 4.545677, 3.481574], [0.672751, 6.698651, 4.024152], [2.014996, 2.657705, 5.112572], [2.016771, 5.437777, 15.492048], [3.326534, 1.319284, 14.410251], [2.000615, 3.541056, 13.849931], [3.35474, 5.876643, 13.260089], [2.016276, 8.059555, 12.59378], [3.354367, 2.242207, 11.924968], [2.015099, 4.497241, 11.33985], [3.358338, 6.71555, 10.705461], [2.01549, 0.877581, 10.058302], [3.362342, 3.158757, 9.450487], [2.016383, 5.378043, 8.801423], [3.358584, 7.596655, 8.166359], [2.015222, 1.786662, 7.580625], [3.359338, 4.034654, 6.922206], [2.016122, 6.215093, 6.240462], [3.35896, 0.504984, 5.667255], [6.056523, 7.578921, 16.098695], [7.434712, 1.835266, 16.679292], [6.070208, 4.0849, 17.35217], [7.392678, 6.301496, 17.990809], [6.034938, 0.502638, 18.565421], [7.378051, 2.699071, 19.20961], [6.045526, 4.93769, 19.867908], [7.389605, 7.199098, 20.481453], [3.35984, 1.367451, 0.335245], [4.702941, 3.591166, 0.984801], [3.356957, 5.836642, 1.570944], [4.702941, 0.026513, 2.216088], [3.357732, 2.20392, 2.894885], [4.702941, 4.538989, 3.46942], [3.362288, 6.701275, 4.028157], [4.702941, 2.657758, 5.112397], [4.702941, 5.503652, 15.483682], [6.079348, 1.319284, 14.410251], [4.702941, 3.582603, 13.792716], [6.051142, 5.876643, 13.260089], [4.702941, 8.060884, 12.585932], [6.051515, 2.242207, 11.924968], [4.702941, 4.494371, 11.355805], [6.047544, 6.71555, 10.705461], [4.702941, 0.877397, 10.059383], [6.04354, 3.158757, 9.450487], [4.702941, 5.384176, 8.794632], [6.047299, 7.596655, 8.166359], [4.702941, 1.785101, 7.580067], [6.046544, 4.034654, 6.922206], [4.702941, 6.213265, 6.240162], [6.046922, 0.504984, 5.667255], [0.672751, 7.593674, 16.081007], [1.97117, 1.835266, 16.679292], [0.672751, 4.05324, 17.314788], [2.013205, 6.301496, 17.990809], [0.672751, 0.472005, 18.601898], [2.027831, 2.699071, 19.20961], [0.672751, 4.922447, 19.856119], [2.016278, 7.199098, 20.481453], [6.046043, 1.367451, 0.335245], [7.389717, 3.587133, 0.973585], [6.048925, 5.836642, 1.570944], [7.388264, 0.026814, 2.225123], [6.04815, 2.20392, 2.894885], [7.389398, 4.545677, 3.481574], [6.043594, 6.701275, 4.028157], [7.390887, 2.657705, 5.112572], [7.389111, 5.437777, 15.492048], [0.672751, 1.381357, 14.407802], [7.405267, 3.541056, 13.849931], [0.672751, 5.871911, 13.25689], [7.389606, 8.059555, 12.59378], [0.672751, 2.246547, 11.927557], [7.390783, 4.497241, 11.33985], [0.672751, 6.716996, 10.70902], [7.390392, 0.877581, 10.058302], [0.672751, 3.154725, 9.448484], [7.389499, 5.378043, 8.801423], [0.672751, 7.595047, 8.166611], [7.39066, 1.786662, 7.580625], [0.672751, 4.034576, 6.921403], [7.38976, 6.215093, 6.240462], [0.672751, 0.5008, 5.669758]]}}, {"cell": "Σ9(221) tilt boundary with one Cl", "site": "interstitial, with like sites only 2.69 Å apart, 8 neighbours at 2.23–2.77 Å and the next at 3.40", "energy_from_the_grain_eV": -0.686, "k_mesh": [4, 4, 2], "energy_eV": -616937.7752760757, "stress_GPa": [[-1.733, -0.0, -0.0], [-0.0, -3.1038, 0.1186], [-0.0, 0.1186, -4.5738]], "total_site_moment_bohr_magnetons": 0.0, "start_made_by": "relaxation in the learned potential PET-OMat", "start_angstrom": {"symbols": ["Rh", "Rh", "Rh", "Rh", "Rh", "Rh", "Rh", "Rh", "Rh", "Rh", "Rh", "Rh", "Rh", "Rh", "Rh", "Rh", "Rh", "Rh", "Rh", "Rh", "Rh", "Rh", "Rh", "Rh", "Rh", "Rh", "Rh", "Rh", "Rh", "Rh", "Rh", "Rh", "Rh", "Rh", "Rh", "Rh", "Rh", "Rh", "Rh", "Rh", "Rh", "Rh", "Rh", "Rh", "Rh", "Rh", "Rh", "Rh", "Rh", "Rh", "Rh", "Rh", "Rh", "Rh", "Rh", "Rh", "Rh", "Rh", "Rh", "Rh", "Rh", "Rh", "Rh", "Rh", "Rh", "Rh", "Rh", "Rh", "Rh", "Rh", "Rh", "Rh", "Rh", "Rh", "Rh", "Rh", "Rh", "Rh", "Rh", "Rh", "Rh", "Rh", "Rh", "Rh", "Rh", "Rh", "Rh", "Rh", "Rh", "Rh", "Rh", "Rh", "Rh", "Rh", "Rh", "Rh", "Cl"], "cell": [[8.060381, 0.0, 0.0], [0.0, 8.060381, 0.0], [0.0, 0.0, 20.782022]], "positions": [[3.359074, 7.588407, 16.044016], [4.702721, 1.880975, 16.611877], [3.359074, 4.061646, 17.290414], [4.703997, 6.306234, 17.946435], [3.359074, 0.494891, 18.528753], [4.705061, 2.708663, 19.152658], [3.359074, 4.931968, 19.799434], [4.708157, 7.212892, 20.410567], [0.667363, 1.373849, 0.27246], [2.017581, 3.580382, 0.883072], [0.666089, 5.843855, 1.492403], [1.988434, 0.026678, 2.132967], [0.664352, 2.198309, 2.83299], [1.943293, 4.489834, 3.312427], [0.664195, 6.723265, 3.994833], [1.968408, 2.582903, 5.084759], [2.014869, 5.443231, 15.493764], [3.359074, 1.386145, 14.417057], [2.014869, 3.545665, 13.893914], [3.359074, 5.883077, 13.287855], [2.013763, 8.066299, 12.622429], [3.359074, 2.252321, 11.988274], [2.015342, 4.502503, 11.385291], [3.359074, 6.722108, 10.752955], [2.009946, 0.890354, 10.115877], [3.359074, 3.151611, 9.520471], [2.009661, 5.377357, 8.869634], [3.359074, 7.611368, 8.252169], [1.995853, 1.78189, 7.644628], [3.359074, 3.942834, 7.053888], [1.955431, 6.319994, 6.355058], [3.359074, 0.55032, 5.787645], [6.046666, 7.590036, 16.039856], [7.389265, 1.884413, 16.612493], [6.045753, 4.059945, 17.286883], [7.389265, 6.306671, 17.949146], [6.046139, 0.498513, 18.524648], [7.389265, 2.717048, 19.156632], [6.047945, 4.933355, 19.806776], [7.389265, 7.215173, 20.411931], [3.359074, 1.373783, 0.270215], [4.700567, 3.580382, 0.883072], [3.359074, 5.858094, 1.46808], [4.729715, 0.026678, 2.132967], [3.359074, 2.199366, 2.841775], [4.774855, 4.489834, 3.312427], [3.359074, 6.994265, 3.964559], [4.74974, 2.582903, 5.084759], [4.70328, 5.443231, 15.493764], [6.046805, 1.390981, 14.413866], [4.70328, 3.545665, 13.893914], [6.046381, 5.885767, 13.285206], [4.704386, 8.066299, 12.622429], [6.044994, 2.265731, 11.973087], [4.702806, 4.502503, 11.385291], [6.049601, 6.721355, 10.742406], [4.708203, 0.890354, 10.115877], [6.048707, 3.163449, 9.49472], [4.708488, 5.377357, 8.869634], [6.058388, 7.607468, 8.233884], [4.722295, 1.78189, 7.644628], [6.064521, 4.018421, 6.950156], [4.762718, 6.319994, 6.355058], [6.061577, 0.482271, 5.724921], [0.671482, 7.590036, 16.039856], [2.015427, 1.880975, 16.611877], [0.672396, 4.059945, 17.286883], [2.014152, 6.306234, 17.946435], [0.672009, 0.498513, 18.524648], [2.013088, 2.708663, 19.152658], [0.670204, 4.933355, 19.806776], [2.009992, 7.212892, 20.410567], [6.050785, 1.373849, 0.27246], [7.389265, 3.587389, 0.918508], [6.05206, 5.843855, 1.492403], [7.389265, 0.031712, 2.166107], [6.053797, 2.198309, 2.83299], [7.389265, 4.553566, 3.447248], [6.053953, 6.723265, 3.994833], [7.389265, 2.647944, 5.099434], [7.389265, 5.443647, 15.49365], [0.671343, 1.390981, 14.413866], [7.389265, 3.547219, 13.891454], [0.671767, 5.885767, 13.285206], [7.389265, 8.067918, 12.620963], [0.673155, 2.265731, 11.973087], [7.389265, 4.507393, 11.382766], [0.668548, 6.721355, 10.742406], [7.389265, 0.903364, 10.121037], [0.669441, 3.163449, 9.49472], [7.389265, 5.371712, 8.829404], [0.659761, 7.607468, 8.233884], [7.389265, 1.797033, 7.621674], [0.653628, 4.018421, 6.950156], [7.389265, 6.215648, 6.252274], [0.656572, 0.482271, 5.724921], [3.359074, 4.975055, 5.042868]]}, "relaxed_by_dft_angstrom": {"symbols": ["Rh", "Rh", "Rh", "Rh", "Rh", "Rh", "Rh", "Rh", "Rh", "Rh", "Rh", "Rh", "Rh", "Rh", "Rh", "Rh", "Rh", "Rh", "Rh", "Rh", "Rh", "Rh", "Rh", "Rh", "Rh", "Rh", "Rh", "Rh", "Rh", "Rh", "Rh", "Rh", "Rh", "Rh", "Rh", "Rh", "Rh", "Rh", "Rh", "Rh", "Rh", "Rh", "Rh", "Rh", "Rh", "Rh", "Rh", "Rh", "Rh", "Rh", "Rh", "Rh", "Rh", "Rh", "Rh", "Rh", "Rh", "Rh", "Rh", "Rh", "Rh", "Rh", "Rh", "Rh", "Rh", "Rh", "Rh", "Rh", "Rh", "Rh", "Rh", "Rh", "Rh", "Rh", "Rh", "Rh", "Rh", "Rh", "Rh", "Rh", "Rh", "Rh", "Rh", "Rh", "Rh", "Rh", "Rh", "Rh", "Rh", "Rh", "Rh", "Rh", "Rh", "Rh", "Rh", "Rh", "Cl"], "cell": [[8.060381, 0.0, 0.0], [0.0, 8.060381, 0.0], [0.0, 0.0, 20.782022]], "positions": [[3.359074, 7.586785, 16.040878], [4.702906, 1.881664, 16.608912], [3.359074, 4.060338, 17.285563], [4.704299, 6.30827, 17.946728], [3.359074, 0.495943, 18.53002], [4.705512, 2.70833, 19.150686], [3.359074, 4.933344, 19.794276], [4.708938, 7.217076, 20.410827], [0.666415, 1.375608, 0.274158], [2.01735, 3.585768, 0.881617], [0.668289, 5.846525, 1.492035], [1.989334, 0.034495, 2.139467], [0.66976, 2.2087, 2.83213], [1.950992, 4.498604, 3.315362], [0.659584, 6.729121, 3.985448], [1.96227, 2.577697, 5.089863], [2.013919, 5.44357, 15.494196], [3.359074, 1.386562, 14.418593], [2.015078, 3.545872, 13.89179], [3.359074, 5.879532, 13.290168], [2.013662, 8.063425, 12.625865], [3.359074, 2.251045, 11.991916], [2.016203, 4.500432, 11.384705], [3.359074, 6.72129, 10.757112], [2.008762, 0.890522, 10.118101], [3.359074, 3.147071, 9.514751], [2.011037, 5.375199, 8.870876], [3.359074, 7.612784, 8.260355], [1.995393, 1.771259, 7.641956], [3.359074, 3.932431, 7.045908], [1.952687, 6.324151, 6.356918], [3.359074, 0.543372, 5.771445], [6.04715, 7.590088, 16.037806], [7.389265, 1.886074, 16.614951], [6.04545, 4.059884, 17.287103], [7.389265, 6.308409, 17.947386], [6.047153, 0.499565, 18.522021], [7.389265, 2.717295, 19.157981], [6.04767, 4.933726, 19.803157], [7.389265, 7.21261, 20.414028], [3.359074, 1.377532, 0.271112], [4.700799, 3.585768, 0.881617], [3.359074, 5.861172, 1.463359], [4.728815, 0.034495, 2.139467], [3.359074, 2.214806, 2.838585], [4.767157, 4.498604, 3.315362], [3.359074, 6.967955, 3.954697], [4.755879, 2.577697, 5.089863], [4.70423, 5.44357, 15.494196], [6.048631, 1.393799, 14.41467], [4.703071, 3.545872, 13.89179], [6.045503, 5.88403, 13.285126], [4.704487, 8.063425, 12.625865], [6.043511, 2.265397, 11.975611], [4.701945, 4.500432, 11.384705], [6.049803, 6.720122, 10.74305], [4.709387, 0.890522, 10.118101], [6.046254, 3.157369, 9.491639], [4.707111, 5.375199, 8.870876], [6.061225, 7.601722, 8.238408], [4.722756, 1.771259, 7.641956], [6.069672, 4.016976, 6.950758], [4.765461, 6.324151, 6.356918], [6.065429, 0.479234, 5.724702], [0.670999, 7.590088, 16.037806], [2.015243, 1.881664, 16.608912], [0.672699, 4.059884, 17.287103], [2.01385, 6.30827, 17.946728], [0.670995, 0.499565, 18.522021], [2.012637, 2.70833, 19.150686], [0.670478, 4.933726, 19.803157], [2.009211, 7.217076, 20.410827], [6.051733, 1.375608, 0.274158], [7.389265, 3.595603, 0.92008], [6.049859, 5.846525, 1.492035], [7.389265, 0.042275, 2.16204], [6.048389, 2.2087, 2.83213], [7.389265, 4.561135, 3.454479], [6.058565, 6.729121, 3.985448], [7.389265, 2.648455, 5.096849], [7.389265, 5.442693, 15.493895], [0.669518, 1.393799, 14.41467], [7.389265, 3.54906, 13.888493], [0.672645, 5.88403, 13.285126], [7.389265, 8.063724, 12.62546], [0.674637, 2.265397, 11.975611], [7.389265, 4.503446, 11.380081], [0.668346, 6.720122, 10.74305], [7.389265, 0.905917, 10.13082], [0.671895, 3.157369, 9.491639], [7.389265, 5.368344, 8.829428], [0.656923, 7.601722, 8.238408], [7.389265, 1.787544, 7.626194], [0.648476, 4.016976, 6.950758], [7.389265, 6.212762, 6.242927], [0.652719, 0.479234, 5.724702], [3.359074, 4.966249, 5.068839]]}}, {"cell": "clean Σ5(100) twist boundary", "k_mesh": [4, 4, 2], "energy_eV": -641516.1895458375, "stress_GPa": [[0.8023, 0.0, -0.0], [0.0, 0.8023, -0.0], [-0.0, -0.0, -0.1472]], "total_site_moment_bohr_magnetons": 0.0, "start_made_by": "relaxation in the learned potential PET-OMat", "start_angstrom": {"symbols": ["Rh", "Rh", "Rh", "Rh", "Rh", "Rh", "Rh", "Rh", "Rh", "Rh", "Rh", "Rh", "Rh", "Rh", "Rh", "Rh", "Rh", "Rh", "Rh", "Rh", "Rh", "Rh", "Rh", "Rh", "Rh", "Rh", "Rh", "Rh", "Rh", "Rh", "Rh", "Rh", "Rh", "Rh", "Rh", "Rh", "Rh", "Rh", "Rh", "Rh", "Rh", "Rh", "Rh", "Rh", "Rh", "Rh", "Rh", "Rh", "Rh", "Rh", "Rh", "Rh", "Rh", "Rh", "Rh", "Rh", "Rh", "Rh", "Rh", "Rh", "Rh", "Rh", "Rh", "Rh", "Rh", "Rh", "Rh", "Rh", "Rh", "Rh", "Rh", "Rh", "Rh", "Rh", "Rh", "Rh", "Rh", "Rh", "Rh", "Rh", "Rh", "Rh", "Rh", "Rh", "Rh", "Rh", "Rh", "Rh", "Rh", "Rh", "Rh", "Rh", "Rh", "Rh", "Rh", "Rh", "Rh", "Rh", "Rh", "Rh"], "cell": [[8.060381, -2.686794, 0.0], [2.686794, 8.060381, 0.0], [0.0, 0.0, 19.503282]], "positions": [[8.083359, 2.701958, 15.791338], [2.668111, 2.695696, 15.791338], [2.692072, 5.36479, 15.791338], [8.062528, -2.67476, 15.519738], [8.059397, 0.032864, 15.791338], [9.422802, 4.045449, 17.599945], [4.035563, 4.025347, 17.599945], [6.715907, 1.372307, 17.599945], [1.328668, 1.352205, 17.599945], [1.345544, 4.042224, 17.627482], [0.002148, 0.012033, 0.010569], [8.048191, 0.004111, 0.010569], [8.054606, 2.713164, 0.010569], [2.696864, 2.68449, 0.010569], [2.703279, 5.393543, 0.010569], [1.328668, 1.352205, 1.924476], [1.345544, 4.042224, 1.896938], [9.422802, 4.045449, 1.924476], [4.035563, 4.025347, 1.924476], [6.715907, 1.372307, 1.924476], [2.668111, 2.695696, 3.733082], [2.692072, 5.36479, 3.733082], [5.375735, 2.698827, 4.004682], [8.059397, 0.032864, 3.733082], [8.083359, 2.701958, 3.733082], [2.972624, 6.206444, 13.484723], [7.778846, -0.80879, 13.484723], [7.241705, 2.98251, 13.484723], [9.405925, 1.35543, 13.756323], [3.509765, 2.415144, 13.484723], [7.537876, 1.098317, 11.676117], [1.602657, 2.174174, 11.676117], [9.148812, 3.22348, 11.676117], [3.213594, 4.299337, 11.676117], [5.375735, 2.698827, 11.64858], [9.405925, 1.35543, 9.76221], [3.480039, 2.423431, 9.76221], [2.964337, 6.176718, 9.76221], [7.787133, -0.779064, 9.76221], [7.271431, 2.974223, 9.76221], [3.213594, 4.299337, 7.848304], [8.062528, -2.67476, 7.875841], [7.537876, 1.098317, 7.848304], [1.602657, 2.174174, 7.848304], [9.148812, 3.22348, 7.848304], [7.778846, -0.80879, 6.039697], [7.241705, 2.98251, 6.039697], [9.405925, 1.35543, 5.768097], [3.509765, 2.415144, 6.039697], [2.972624, 6.206444, 6.039697], [2.709772, 0.015165, 15.791338], [8.041698, 5.382489, 15.791338], [5.378866, -0.008797, 15.791338], [5.375735, 2.698827, 15.519738], [5.372603, 5.406451, 15.791338], [4.049214, 1.358655, 17.599945], [6.722357, -1.34824, 17.599945], [4.029113, 6.745894, 17.599945], [6.702255, 4.038999, 17.599945], [4.032338, -1.331364, 17.627482], [5.375735, 2.698827, 0.010569], [5.361397, 5.377698, 0.010569], [2.681018, 0.026371, 0.010569], [8.070451, 5.371283, 0.010569], [5.390072, 0.019956, 0.010569], [6.702255, 4.038999, 1.924476], [4.032338, -1.331364, 1.896938], [4.049214, 1.358655, 1.924476], [6.722357, -1.34824, 1.924476], [4.029113, 6.745894, 1.924476], [8.041698, 5.382489, 3.733082], [5.378866, -0.008797, 3.733082], [8.062528, -2.67476, 4.004682], [5.372603, 5.406451, 3.733082], [2.709772, 0.015165, 3.733082], [5.659418, 0.832857, 13.484723], [5.092052, 4.564797, 13.484723], [1.868117, 0.295716, 13.484723], [4.032338, -1.331364, 13.756323], [8.883352, 5.101938, 13.484723], [4.851082, 6.471904, 11.676117], [6.976245, 4.860968, 11.676117], [3.775225, 0.536686, 11.676117], [5.900388, -1.07425, 11.676117], [8.062528, -2.67476, 11.64858], [4.032338, -1.331364, 9.76221], [8.853626, 5.110225, 9.76221], [5.65113, 0.803131, 9.76221], [5.100339, 4.594523, 9.76221], [1.897844, 0.287429, 9.76221], [5.900388, -1.07425, 7.848304], [5.375735, 2.698827, 7.875841], [4.851082, 6.471904, 7.848304], [6.976245, 4.860968, 7.848304], [3.775225, 0.536686, 7.848304], [5.092052, 4.564797, 6.039697], [1.868117, 0.295716, 6.039697], [4.032338, -1.331364, 5.768097], [8.883352, 5.101938, 6.039697], [5.659418, 0.832857, 6.039697]]}, "relaxed_by_dft_angstrom": {"symbols": ["Rh", "Rh", "Rh", "Rh", "Rh", "Rh", "Rh", "Rh", "Rh", "Rh", "Rh", "Rh", "Rh", "Rh", "Rh", "Rh", "Rh", "Rh", "Rh", "Rh", "Rh", "Rh", "Rh", "Rh", "Rh", "Rh", "Rh", "Rh", "Rh", "Rh", "Rh", "Rh", "Rh", "Rh", "Rh", "Rh", "Rh", "Rh", "Rh", "Rh", "Rh", "Rh", "Rh", "Rh", "Rh", "Rh", "Rh", "Rh", "Rh", "Rh", "Rh", "Rh", "Rh", "Rh", "Rh", "Rh", "Rh", "Rh", "Rh", "Rh", "Rh", "Rh", "Rh", "Rh", "Rh", "Rh", "Rh", "Rh", "Rh", "Rh", "Rh", "Rh", "Rh", "Rh", "Rh", "Rh", "Rh", "Rh", "Rh", "Rh", "Rh", "Rh", "Rh", "Rh", "Rh", "Rh", "Rh", "Rh", "Rh", "Rh", "Rh", "Rh", "Rh", "Rh", "Rh", "Rh", "Rh", "Rh", "Rh", "Rh"], "cell": [[8.060381, -2.686794, 0.0], [2.686794, 8.060381, 0.0], [0.0, 0.0, 19.503282]], "positions": [[8.09272, 2.694908, 15.78222], [2.65875, 2.702746, 15.78222], [2.685023, 5.35543, 15.78222], [8.062528, -2.674761, 15.528626], [8.066447, 0.042224, 15.78222], [9.417969, 4.045945, 17.601695], [4.03606, 4.030181, 17.601695], [6.71541, 1.367473, 17.601695], [1.333501, 1.351709, 17.601695], [1.345544, 4.042224, 17.639641], [0.002147, 0.012033, 0.010569], [8.04953, 7.3e-05, 0.010569], [8.050569, 2.711825, 0.010569], [2.700901, 2.685829, 0.010569], [2.701939, 5.397581, 0.010569], [1.333501, 1.351709, 1.922726], [1.345544, 4.042224, 1.884779], [9.417969, 4.045945, 1.922726], [4.03606, 4.030181, 1.922726], [6.71541, 1.367473, 1.922726], [2.65875, 2.702746, 3.7422], [2.685023, 5.35543, 3.7422], [5.375735, 2.698827, 3.995795], [8.066447, 0.042224, 3.7422], [8.09272, 2.694908, 3.7422], [2.9726, 6.218163, 13.493841], [7.778869, -0.820509, 13.493841], [7.229986, 2.982486, 13.493841], [9.405925, 1.35543, 13.747436], [3.521483, 2.415168, 13.493841], [7.535373, 1.094152, 11.674367], [1.606822, 2.171672, 11.674367], [9.144648, 3.225982, 11.674367], [3.216097, 4.303502, 11.674367], [5.375735, 2.698827, 11.63642], [9.405925, 1.35543, 9.76221], [3.477612, 2.426925, 9.76221], [2.960843, 6.174292, 9.76221], [7.790626, -0.776638, 9.76221], [7.273857, 2.970729, 9.76221], [3.216097, 4.303502, 7.850054], [8.062528, -2.674761, 7.888], [7.535373, 1.094152, 7.850054], [1.606822, 2.171672, 7.850054], [9.144648, 3.225982, 7.850054], [7.778869, -0.820509, 6.030579], [7.229986, 2.982486, 6.030579], [9.405925, 1.35543, 5.776985], [3.521483, 2.415168, 6.030579], [2.9726, 6.218163, 6.030579], [2.719132, 0.008115, 15.78222], [8.032337, 5.389539, 15.78222], [5.371816, -0.018158, 15.78222], [5.375735, 2.698827, 15.528626], [5.379654, 5.415812, 15.78222], [4.044381, 1.359152, 17.601695], [6.722853, -1.343407, 17.601695], [4.028616, 6.741061, 17.601695], [6.707088, 4.038502, 17.601695], [4.032338, -1.331364, 17.639641], [5.375735, 2.698827, 0.010569], [5.362737, 5.373661, 0.010569], [2.676981, 0.025032, 0.010569], [8.074489, 5.372622, 0.010569], [5.388733, 0.023993, 0.010569], [6.707088, 4.038502, 1.922726], [4.032338, -1.331364, 1.884779], [4.044381, 1.359152, 1.922726], [6.722853, -1.343407, 1.922726], [4.028616, 6.741061, 1.922726], [8.032337, 5.389539, 3.7422], [5.371816, -0.018158, 3.7422], [8.062528, -2.674761, 3.995795], [5.379654, 5.415812, 3.7422], [2.719132, 0.008115, 3.7422], [5.659394, 0.844576, 13.493841], [5.092076, 4.553078, 13.493841], [1.856399, 0.295693, 13.493841], [4.032338, -1.331364, 13.747436], [8.895071, 5.101961, 13.493841], [4.84858, 6.46774, 11.674367], [6.98041, 4.858465, 11.674367], [3.77106, 0.539189, 11.674367], [5.90289, -1.070086, 11.674367], [8.062528, -2.674761, 11.63642], [4.032338, -1.331364, 9.76221], [8.8512, 5.113719, 9.76221], [5.647637, 0.800705, 9.76221], [5.103833, 4.596949, 9.76221], [1.90027, 0.283935, 9.76221], [5.90289, -1.070086, 7.850054], [5.375735, 2.698827, 7.888], [4.84858, 6.46774, 7.850054], [6.98041, 4.858465, 7.850054], [3.77106, 0.539189, 7.850054], [5.092076, 4.553078, 6.030579], [1.856399, 0.295693, 6.030579], [4.032338, -1.331364, 5.776985], [8.895071, 5.101961, 6.030579], [5.659394, 0.844576, 6.030579]]}}, {"cell": "Σ5(100) twist boundary with one Cl", "site": "in place of one Rh, 0.6 Å from site 1, with like sites only 2.46 Å apart, 4 neighbours at 2.26–2.50 Å and the next at 2.78", "energy_from_the_grain_eV": -1.534, "k_mesh": [4, 4, 2], "energy_eV": -636183.3077328913, "stress_GPa": [[0.0144, 0.2178, -0.1544], [0.2178, 0.3203, -0.1898], [-0.1544, -0.1898, -0.8581]], "total_site_moment_bohr_magnetons": 0.0, "start_made_by": "relaxation in the learned potential PET-OMat", "start_angstrom": {"symbols": ["Rh", "Rh", "Rh", "Rh", "Rh", "Rh", "Rh", "Rh", "Rh", "Rh", "Rh", "Rh", "Rh", "Rh", "Rh", "Rh", "Rh", "Rh", "Rh", "Rh", "Rh", "Rh", "Rh", "Rh", "Rh", "Rh", "Rh", "Rh", "Rh", "Rh", "Rh", "Rh", "Rh", "Rh", "Rh", "Rh", "Rh", "Rh", "Rh", "Rh", "Rh", "Rh", "Rh", "Rh", "Rh", "Rh", "Rh", "Rh", "Rh", "Rh", "Rh", "Rh", "Rh", "Rh", "Rh", "Rh", "Rh", "Rh", "Rh", "Rh", "Rh", "Rh", "Rh", "Rh", "Rh", "Rh", "Rh", "Rh", "Rh", "Rh", "Rh", "Rh", "Rh", "Rh", "Cl", "Rh", "Rh", "Rh", "Rh", "Rh", "Rh", "Rh", "Rh", "Rh", "Rh", "Rh", "Rh", "Rh", "Rh", "Rh", "Rh", "Rh", "Rh", "Rh", "Rh", "Rh", "Rh", "Rh", "Rh", "Rh"], "cell": [[8.060381, -2.686794, 0.0], [2.686794, 8.060381, 0.0], [0.0, 0.0, 19.503282]], "positions": [[8.095868, 2.687143, 15.779778], [2.656798, 2.692971, 15.779183], [2.688139, 5.348948, 15.775291], [8.061326, -2.677245, 15.529777], [8.068988, 0.036962, 15.784621], [9.411404, 4.046127, 17.598278], [4.036375, 4.022933, 17.591547], [6.725249, 1.348406, 17.603246], [1.334692, 1.344952, 17.598813], [1.357739, 4.041402, 17.64077], [0.006571, 0.0032, 0.00274], [8.05367, -0.009414, 0.008191], [8.05017, 2.698048, 0.000668], [2.704017, 2.677203, 0.011333], [2.693589, 5.384496, -0.001387], [1.346009, 1.340424, 1.922483], [1.347775, 4.036207, 1.876942], [9.411891, 4.038272, 1.909353], [4.031166, 4.021424, 1.918394], [6.71292, 1.351753, 1.913191], [2.647801, 2.714559, 3.749516], [2.683206, 5.352944, 3.743303], [5.363468, 2.718128, 3.987815], [8.066371, 0.027854, 3.723084], [8.084928, 2.682694, 3.736618], [2.968812, 6.238817, 13.496478], [7.773641, -0.802431, 13.494683], [7.224912, 3.003916, 13.499761], [9.403355, 1.370148, 13.750379], [3.520563, 2.43709, 13.492656], [7.528742, 1.111245, 11.682016], [1.606756, 2.193202, 11.683515], [9.141683, 3.246148, 11.679774], [3.211973, 4.325568, 11.678105], [5.371758, 2.723271, 11.637277], [9.400448, 1.380745, 9.773009], [3.470511, 2.449612, 9.766529], [2.95925, 6.201694, 9.766376], [7.791995, -0.753405, 9.771986], [7.274453, 2.987918, 9.776224], [3.208015, 4.333995, 7.864268], [8.072454, -2.64699, 7.89586], [7.532, 1.117293, 7.863438], [1.601366, 2.201601, 7.858986], [9.140624, 3.244362, 7.864787], [7.754202, -0.784078, 6.02895], [7.226823, 3.003463, 6.031163], [9.390464, 1.378733, 5.784101], [3.52217, 2.461935, 6.04014], [2.965547, 6.234551, 6.035609], [2.719239, -0.000299, 15.781428], [8.02959, 5.383149, 15.780394], [5.372214, -0.022396, 15.777594], [5.376146, 2.695661, 15.529249], [5.381349, 5.409803, 15.783899], [4.044704, 1.351826, 17.596556], [6.724705, -1.349763, 17.591794], [4.027582, 6.735114, 17.59823], [6.697987, 4.018714, 17.600517], [4.03263, -1.339729, 17.636104], [5.378156, 2.69116, -0.00144], [5.356788, 5.36748, 0.004575], [2.675832, 0.022348, 0.02172], [8.07843, 5.360265, -0.002102], [5.388755, 0.015248, 0.00494], [6.707773, 4.013964, 1.899422], [4.052513, -1.351061, 1.824743], [4.044139, 1.366099, 1.89352], [6.733745, -1.359954, 1.908655], [4.007099, 6.736004, 1.888844], [8.03698, 5.366907, 3.733452], [5.396875, -0.021016, 3.737591], [7.985437, -2.691932, 3.960549], [5.388278, 5.383423, 3.710489], [2.971687, -0.353144, 4.207319], [5.653939, 0.864246, 13.497053], [5.087771, 4.573491, 13.493152], [1.853468, 0.317817, 13.500428], [4.029816, -1.317168, 13.748392], [8.893044, 5.121485, 13.493046], [4.844454, 6.490764, 11.680161], [6.977275, 4.880454, 11.679843], [3.768178, 0.560982, 11.679026], [5.897968, -1.050562, 11.67962], [8.060932, -2.652112, 11.640796], [4.025199, -1.304907, 9.768573], [8.84879, 5.136055, 9.770802], [5.643381, 0.823477, 9.767546], [5.101524, 4.622454, 9.770362], [1.898367, 0.307852, 9.764752], [5.907525, -1.045911, 7.871331], [5.374824, 2.725705, 7.903606], [4.837984, 6.489675, 7.853686], [6.979881, 4.872043, 7.872208], [3.765508, 0.577503, 7.855542], [5.080671, 4.562858, 6.044922], [1.784118, 0.381869, 5.977085], [4.132788, -1.391928, 5.913356], [8.911607, 5.102091, 6.046387], [5.661712, 0.889172, 6.039471]]}, "relaxed_by_dft_angstrom": {"symbols": ["Rh", "Rh", "Rh", "Rh", "Rh", "Rh", "Rh", "Rh", "Rh", "Rh", "Rh", "Rh", "Rh", "Rh", "Rh", "Rh", "Rh", "Rh", "Rh", "Rh", "Rh", "Rh", "Rh", "Rh", "Rh", "Rh", "Rh", "Rh", "Rh", "Rh", "Rh", "Rh", "Rh", "Rh", "Rh", "Rh", "Rh", "Rh", "Rh", "Rh", "Rh", "Rh", "Rh", "Rh", "Rh", "Rh", "Rh", "Rh", "Rh", "Rh", "Rh", "Rh", "Rh", "Rh", "Rh", "Rh", "Rh", "Rh", "Rh", "Rh", "Rh", "Rh", "Rh", "Rh", "Rh", "Rh", "Rh", "Rh", "Rh", "Rh", "Rh", "Rh", "Rh", "Rh", "Cl", "Rh", "Rh", "Rh", "Rh", "Rh", "Rh", "Rh", "Rh", "Rh", "Rh", "Rh", "Rh", "Rh", "Rh", "Rh", "Rh", "Rh", "Rh", "Rh", "Rh", "Rh", "Rh", "Rh", "Rh", "Rh"], "cell": [[8.060381, -2.686794, 0.0], [2.686794, 8.060381, 0.0], [0.0, 0.0, 19.503282]], "positions": [[8.092992, 2.684663, 15.781162], [2.657613, 2.689349, 15.778739], [2.68816, 5.347004, 15.771643], [8.059231, -2.677592, 15.5363], [8.065917, 0.033513, 15.785884], [9.409443, 4.042729, 17.597233], [4.033884, 4.019361, 17.591146], [6.720725, 1.347071, 17.603193], [1.33151, 1.342651, 17.597334], [1.356058, 4.038303, 17.638581], [0.005411, -0.000131, 0.003293], [8.046012, -0.007719, 0.004301], [8.051424, 2.6957, -0.003152], [2.698284, 2.669615, 0.009625], [2.689356, 5.374183, -0.004502], [1.337831, 1.339741, 1.922156], [1.343324, 4.030024, 1.879988], [9.41235, 4.031686, 1.909441], [4.023208, 4.013343, 1.916623], [6.710028, 1.355769, 1.913047], [2.646016, 2.705834, 3.754457], [2.679748, 5.356442, 3.741331], [5.362102, 2.703711, 3.987922], [8.064153, 0.020204, 3.724326], [8.078679, 2.677892, 3.735091], [2.969135, 6.24079, 13.49763], [7.774392, -0.798861, 13.493349], [7.228071, 3.00521, 13.500274], [9.402244, 1.371712, 13.745744], [3.521352, 2.441741, 13.491815], [7.530847, 1.113609, 11.682131], [1.607981, 2.195401, 11.683932], [9.143663, 3.248932, 11.680374], [3.214429, 4.328884, 11.675537], [5.371297, 2.727138, 11.636724], [9.403346, 1.384254, 9.775264], [3.47184, 2.452239, 9.764761], [2.963603, 6.207463, 9.765146], [7.793554, -0.753494, 9.770298], [7.275532, 2.990306, 9.776517], [3.210449, 4.337979, 7.867253], [8.08402, -2.644253, 7.884198], [7.53375, 1.121394, 7.867521], [1.603404, 2.203386, 7.86191], [9.144504, 3.246794, 7.866641], [7.744429, -0.768765, 6.037541], [7.239351, 3.00971, 6.032448], [9.394816, 1.381411, 5.787058], [3.522458, 2.468387, 6.04898], [2.97014, 6.229983, 6.03279], [2.714882, -0.003799, 15.784508], [8.029561, 5.382355, 15.780154], [5.371961, -0.022547, 15.779903], [5.377084, 2.696319, 15.530344], [5.381993, 5.404964, 15.786893], [4.043454, 1.350027, 17.596624], [6.720503, -1.352448, 17.595631], [4.02506, 6.731964, 17.598133], [6.696508, 4.017602, 17.603049], [4.030056, -1.339687, 17.636102], [5.377334, 2.690944, -0.000496], [5.352616, 5.364638, 0.005907], [2.671169, 0.01929, 0.023025], [8.079267, 5.357896, -0.00203], [5.38418, 0.014299, 0.008696], [6.706054, 4.017113, 1.89583], [4.045342, -1.354335, 1.831587], [4.041246, 1.363084, 1.895314], [6.729092, -1.364752, 1.906178], [4.000274, 6.733824, 1.888612], [8.028681, 5.360089, 3.738453], [5.406194, -0.019048, 3.733926], [7.984228, -2.693434, 3.951597], [5.375589, 5.367731, 3.704601], [2.974678, -0.358856, 4.194346], [5.653361, 0.865923, 13.499119], [5.08845, 4.578087, 13.493706], [1.85711, 0.320326, 13.503321], [4.031316, -1.31766, 13.745416], [8.893532, 5.124341, 13.493117], [4.846049, 6.49333, 11.681883], [6.97755, 4.883453, 11.681462], [3.770062, 0.562824, 11.680657], [5.900917, -1.047314, 11.679579], [8.062604, -2.649287, 11.642619], [4.027196, -1.301464, 9.767828], [8.851948, 5.137022, 9.773143], [5.645706, 0.824928, 9.76896], [5.104209, 4.625773, 9.770115], [1.901849, 0.308463, 9.765812], [5.911481, -1.047293, 7.880412], [5.378361, 2.730388, 7.903467], [4.844078, 6.495337, 7.847746], [6.984183, 4.874776, 7.87826], [3.76895, 0.578011, 7.856526], [5.089823, 4.566057, 6.045669], [1.777521, 0.402596, 5.950757], [4.151736, -1.394377, 5.913547], [8.922968, 5.107027, 6.049869], [5.661971, 0.894872, 6.037929]]}}, {"cell": "Σ5(100) twist boundary with one Cl", "site": "in place of one Rh, 0.6 Å from site 2, 4 neighbours at 2.45 Å and the next at 2.90", "energy_from_the_grain_eV": -1.22, "k_mesh": [4, 4, 2], "energy_eV": -636182.9844113825, "stress_GPa": [[-0.0394, 0.0, 0.0], [0.0, -0.0394, -0.0], [0.0, -0.0, -1.2965]], "total_site_moment_bohr_magnetons": 0.0, "start_made_by": "relaxation in the learned potential PET-OMat", "start_angstrom": {"symbols": ["Rh", "Rh", "Rh", "Rh", "Rh", "Rh", "Rh", "Rh", "Rh", "Rh", "Rh", "Rh", "Rh", "Rh", "Rh", "Rh", "Rh", "Rh", "Rh", "Rh", "Rh", "Rh", "Rh", "Rh", "Rh", "Rh", "Rh", "Rh", "Rh", "Rh", "Rh", "Rh", "Rh", "Rh", "Rh", "Rh", "Rh", "Rh", "Rh", "Rh", "Rh", "Rh", "Rh", "Rh", "Rh", "Rh", "Rh", "Rh", "Rh", "Rh", "Rh", "Rh", "Rh", "Rh", "Rh", "Rh", "Rh", "Rh", "Rh", "Rh", "Rh", "Rh", "Rh", "Rh", "Rh", "Rh", "Rh", "Rh", "Rh", "Rh", "Rh", "Rh", "Rh", "Rh", "Rh", "Rh", "Rh", "Rh", "Rh", "Rh", "Rh", "Rh", "Rh", "Rh", "Rh", "Rh", "Rh", "Rh", "Rh", "Rh", "Rh", "Rh", "Rh", "Rh", "Rh", "Rh", "Rh", "Cl", "Rh", "Rh"], "cell": [[8.060381, -2.686794, 0.0], [2.686794, 8.060381, 0.0], [0.0, 0.0, 19.503282]], "positions": [[8.095467, 2.701441, 15.787311], [2.657436, 2.703151, 15.787311], [2.688804, 5.356868, 15.787311], [8.063245, -2.671292, 15.540764], [8.0641, 0.047724, 15.787311], [9.421617, 4.051582, 17.601294], [4.038946, 4.030719, 17.601294], [6.713959, 1.373872, 17.601294], [1.331288, 1.353009, 17.601294], [1.346261, 4.045693, 17.63827], [0.002864, 0.015502, 0.007795], [8.052505, 0.007972, 0.005443], [8.055717, 2.713036, 0.005443], [2.697187, 2.691555, 0.005443], [2.700399, 5.396619, 0.005443], [1.336763, 1.36095, 1.919842], [1.346261, 4.045693, 1.884584], [9.416142, 4.043642, 1.919842], [4.031005, 4.036194, 1.919842], [6.721899, 1.368397, 1.919842], [2.660243, 2.712199, 3.75333], [2.679756, 5.359674, 3.75333], [5.376452, 2.702296, 4.015787], [8.073148, 0.044917, 3.75333], [8.092661, 2.692393, 3.75333], [2.976275, 6.221644, 13.506219], [7.776628, -0.817053, 13.506219], [7.230691, 2.988913, 13.506219], [9.406642, 1.358899, 13.760433], [3.522212, 2.415678, 13.506219], [7.53402, 1.10436, 11.691707], [1.6008, 2.173071, 11.691707], [9.152104, 3.231521, 11.691707], [3.218884, 4.300231, 11.691707], [5.376452, 2.702296, 11.655369], [9.406642, 1.358899, 9.789655], [3.476783, 2.435004, 9.789545], [2.956949, 6.176214, 9.789545], [7.795954, -0.771622, 9.789545], [7.276121, 2.969587, 9.789545], [3.213447, 4.301971, 7.883372], [8.063245, -2.671292, 7.919296], [7.539457, 1.102621, 7.883372], [1.602539, 2.178508, 7.883372], [9.150364, 3.226084, 7.883372], [7.767359, -0.812373, 6.05576], [7.23537, 2.998182, 6.05576], [9.406642, 1.358899, 5.790777], [3.517532, 2.406409, 6.05576], [2.985544, 6.216965, 6.05576], [2.720284, 0.009494, 15.789795], [8.032619, 5.395097, 15.789795], [5.370444, -0.015124, 15.789795], [5.376452, 2.702296, 15.540764], [5.382461, 5.419715, 15.789795], [4.044101, 1.361987, 17.605907], [6.722936, -1.338941, 17.605907], [4.029967, 6.743532, 17.605907], [6.708802, 4.042604, 17.605907], [4.033055, -1.327895, 17.645364], [5.376452, 2.702296, 0.007795], [5.36255, 5.377238, 0.014239], [2.677807, 0.029405, 0.014239], [8.075098, 5.375187, 0.014239], [5.390354, 0.027354, 0.014239], [6.710459, 4.021098, 1.904229], [4.033055, -1.327895, 1.869777], [4.042444, 1.383493, 1.904229], [6.744442, -1.337284, 1.904229], [4.008461, 6.741875, 1.904229], [8.084808, 5.357849, 3.715892], [5.407692, 0.037066, 3.715892], [8.063245, -2.671292, 4.015787], [5.345213, 5.367526, 3.715892], [2.668094, 0.046742, 3.715892], [5.660957, 0.849292, 13.50763], [5.091947, 4.555299, 13.50763], [1.855869, 0.300008, 13.50763], [4.033055, -1.327895, 13.75965], [8.897036, 5.104584, 13.50763], [4.85038, 6.471821, 11.692068], [6.980515, 4.863016, 11.692068], [3.77239, 0.541575, 11.692068], [5.902524, -1.06723, 11.692068], [8.063245, -2.671292, 11.655369], [4.033055, -1.327895, 9.768368], [8.850367, 5.11777, 9.783992], [5.647772, 0.802624, 9.783992], [5.105132, 4.601967, 9.783992], [1.902537, 0.286822, 9.783992], [5.912764, -1.065864, 7.886983], [5.376452, 2.702296, 7.919296], [4.84014, 6.470456, 7.886983], [6.98188, 4.852776, 7.886983], [3.771024, 0.551815, 7.886983], [5.05326, 4.524037, 6.059279], [1.824607, 0.338695, 6.059279], [4.033055, -1.327895, 5.178578], [8.928298, 5.065896, 6.059279], [5.699645, 0.880554, 6.059279]]}, "relaxed_by_dft_angstrom": {"symbols": ["Rh", "Rh", "Rh", "Rh", "Rh", "Rh", "Rh", "Rh", "Rh", "Rh", "Rh", "Rh", "Rh", "Rh", "Rh", "Rh", "Rh", "Rh", "Rh", "Rh", "Rh", "Rh", "Rh", "Rh", "Rh", "Rh", "Rh", "Rh", "Rh", "Rh", "Rh", "Rh", "Rh", "Rh", "Rh", "Rh", "Rh", "Rh", "Rh", "Rh", "Rh", "Rh", "Rh", "Rh", "Rh", "Rh", "Rh", "Rh", "Rh", "Rh", "Rh", "Rh", "Rh", "Rh", "Rh", "Rh", "Rh", "Rh", "Rh", "Rh", "Rh", "Rh", "Rh", "Rh", "Rh", "Rh", "Rh", "Rh", "Rh", "Rh", "Rh", "Rh", "Rh", "Rh", "Rh", "Rh", "Rh", "Rh", "Rh", "Rh", "Rh", "Rh", "Rh", "Rh", "Rh", "Rh", "Rh", "Rh", "Rh", "Rh", "Rh", "Rh", "Rh", "Rh", "Rh", "Rh", "Rh", "Cl", "Rh", "Rh"], "cell": [[8.060381, -2.686794, 0.0], [2.686794, 8.060381, 0.0], [0.0, 0.0, 19.503282]], "positions": [[8.094563, 2.700831, 15.789089], [2.658341, 2.70376, 15.789089], [2.688194, 5.357772, 15.789089], [8.063245, -2.671292, 15.548773], [8.06471, 0.046819, 15.789089], [9.422732, 4.052687, 17.601691], [4.04005, 4.029603, 17.601691], [6.712854, 1.374988, 17.601691], [1.330172, 1.351904, 17.601691], [1.346261, 4.045693, 17.639816], [0.002864, 0.015502, 0.010781], [8.0531, 0.010136, 0.005586], [8.057879, 2.712441, 0.005586], [2.695024, 2.69215, 0.005586], [2.699804, 5.394456, 0.005586], [1.343616, 1.358436, 1.919718], [1.346261, 4.045693, 1.889429], [9.409288, 4.046155, 1.919718], [4.033518, 4.043047, 1.919718], [6.719386, 1.361544, 1.919718], [2.666691, 2.717615, 3.753814], [2.674339, 5.366122, 3.753814], [5.376452, 2.702296, 4.011493], [8.078565, 0.038469, 3.753814], [8.086213, 2.686976, 3.753814], [2.974771, 6.221003, 13.506958], [7.778133, -0.816411, 13.506958], [7.231332, 2.987409, 13.506958], [9.406642, 1.358899, 13.756134], [3.521571, 2.417183, 13.506958], [7.533604, 1.104281, 11.69127], [1.600879, 2.172654, 11.69127], [9.152025, 3.231937, 11.69127], [3.2193, 4.30031, 11.69127], [5.376452, 2.702296, 11.652412], [9.406642, 1.358899, 9.791275], [3.478403, 2.43763, 9.788171], [2.954324, 6.177835, 9.788171], [7.79858, -0.773243, 9.788171], [7.274501, 2.966961, 9.788171], [3.217021, 4.304187, 7.885327], [8.063245, -2.671292, 7.911974], [7.535883, 1.100405, 7.885327], [1.604755, 2.174934, 7.885327], [9.148149, 3.229658, 7.885327], [7.756926, -0.804541, 6.057059], [7.243203, 3.008615, 6.057059], [9.406642, 1.358899, 5.806115], [3.509701, 2.395977, 6.057059], [2.995977, 6.209132, 6.057059], [2.718815, 0.009802, 15.788462], [8.034089, 5.39479, 15.788462], [5.370751, -0.013654, 15.788462], [5.376452, 2.702296, 15.548773], [5.382152, 5.418246, 15.788462], [4.045403, 1.360863, 17.605671], [6.721812, -1.340243, 17.605671], [4.031091, 6.744835, 17.605671], [6.707501, 4.043729, 17.605671], [4.033055, -1.327895, 17.643644], [5.376452, 2.702296, 0.010781], [5.364539, 5.379516, 0.012699], [2.680085, 0.027415, 0.012699], [8.072819, 5.377176, 0.012699], [5.388365, 0.025075, 0.012699], [6.710831, 4.019125, 1.903598], [4.033055, -1.327895, 1.88045], [4.042073, 1.385467, 1.903598], [6.746416, -1.336913, 1.903598], [4.006488, 6.741504, 1.903598], [8.089426, 5.348748, 3.715019], [5.416793, 0.041682, 3.715019], [8.063245, -2.671292, 4.011493], [5.33611, 5.36291, 3.715019], [2.663478, 0.055844, 3.715019], [5.659961, 0.850136, 13.506902], [5.092942, 4.554456, 13.506902], [1.855024, 0.299012, 13.506902], [4.033055, -1.327895, 13.751054], [8.897879, 5.10558, 13.506902], [4.848801, 6.472048, 11.692277], [6.980287, 4.861438, 11.692277], [3.772617, 0.543153, 11.692277], [5.904103, -1.067457, 11.692277], [8.063245, -2.671292, 11.652412], [4.033055, -1.327895, 9.77321], [8.850964, 5.121428, 9.782757], [5.644113, 0.80322, 9.782757], [5.10879, 4.601371, 9.782757], [1.90194, 0.283164, 9.782757], [5.905606, -1.068153, 7.884509], [5.376452, 2.702296, 7.911974], [4.847298, 6.472744, 7.884509], [6.979591, 4.859935, 7.884509], [3.773313, 0.544656, 7.884509], [5.048985, 4.524338, 6.052256], [1.824907, 0.342969, 6.052256], [4.033055, -1.327895, 5.205506], [8.927997, 5.061622, 6.052256], [5.703919, 0.880253, 6.052256]]}}], "run_times": ["r²SCAN equation of state in the DFT code (1 atoms): 7 s on 16 vCPUs (AMD EPYC).", "vibrations with the learned potential PET-OMat (108 atoms): 112 s on 16 vCPUs (AMD EPYC).", "search for sites, and vibrations, with the learned potential PET-OMat, 4 runs (88 to 108 atoms): 129 to 357 s each on 16 vCPUs (AMD EPYC).", "r²SCAN relaxation, 14 runs (88 to 108 atoms): 40 to 605 s each on 16 vCPUs (AMD EPYC, Intel Xeon).", "search for the boundary's structure with the learned potential PET-OMat, 3 runs (88 to 100 atoms): 59 to 96 s each on 16 vCPUs (AMD EPYC)."]}